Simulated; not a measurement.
{"series": "On fluorides and fluorinated surfaces, a metal atom takes 1 Cl in exchange for the surface's halide", "what_changes": "the surface", "about": "These values are gathered from the members' own records, and the series may have further members that aren't given here. A pair of members is compared in the methods that have both. The methods disagree on it if two put it in opposite orders, each by more than any stated margin, and it's otherwise too close to tell if one is within that margin. Signs are counted likewise. A percentage is null where the mean size is within the margin. Agreement between methods doesn't show that they're right.", "quantities": [{"quantity": "the energy to take up the last ligand from its acid, in eV", "methods_and_checks": ["A model of a step in thermal atomic layer etching. Materials and reagents are varied systematically, so this pair needn't be a known or workable etch. Each value is the energy of its equation's right side less the left, so a large positive one is a very unfavourable step. What isn't in square brackets is a gas. Each gas is the one written molecule, though some would condense or form dimers, as those of Al and Ga do strongly. Plane-wave PAW DFT, with no zero-point terms. Learned potentials proposed the structures, r²SCAN+rVV10 converged them, and any other method is a single point on those. RPBE has no dispersion term, so can put a state that dispersion binds, as it does a large adsorbed molecule, far too high. This sort missed our check against the temperatures at which chlorosilanes and TiCl₄ begin to etch fluoride powders, which tests only an order. Over 17 cases, the energy of an atom's whole removal from one flat face in r²SCAN+rVV10 put 28 of 38 like pairs (74%) in the measured order, where the mark was 75% and chance gives 50%. Those cases rest on seven slabs, and no other ligand or sort of surface was tested. With two or more ligands on the atom, one search alone can miss a far lower form. "], "members": [{"member": "AlN(0001), with three F for every four top Al atoms", "note": "[surface] + HCl → [Al with 1 Cl] + HF. With 1 Cl, 5 of the surface's own F have gone to new sites, and that state's energy includes this, on which the methods can differ much. Its own record lists a doubt.", "r²SCAN+rVV10": -0.02, "HSE06-D3(BJ)": -0.22, "rev-vdW-DF2": -0.02, "ωB97M-V": -0.07}, {"member": "BaF₂(111)", "note": "[surface] + HCl → [Ba with 1 Cl] + HF.", "r²SCAN+rVV10": -0.29, "HSE06-D3(BJ)": -0.45, "rev-vdW-DF2": -0.22}, {"member": "CaF₂(111)", "note": "[surface] + HCl → [Ca with 1 Cl] + HF.", "r²SCAN+rVV10": -0.19, "rev-vdW-DF2": -0.11, "RPBE": 0.01, "ωB97M-V": -0.2}, {"member": "CdF₂(111)", "note": "[surface] + HCl → [Cd with 1 Cl] + HF.", "r²SCAN+rVV10": -0.76, "HSE06-D3(BJ)": -0.91, "rev-vdW-DF2": -0.73, "RPBE": -0.52, "ωB97M-V": -0.76}, {"member": "CoF₂(110)", "note": "[surface] + HCl → [Co with 1 Cl] + HF. HSE06-D3(BJ), RPBE and rev-vdW-DF2 are less sure here.", "HSE06-D3(BJ)": -0.48, "rev-vdW-DF2": -0.48, "RPBE": -0.27}, {"member": "CrF₃(01-12) at its fivefold site", "note": "[surface] + HCl → [Cr with 1 Cl] + HF. HSE06-D3(BJ) and rev-vdW-DF2 are less sure here. Its own record lists a doubt.", "r²SCAN+rVV10": -0.17, "HSE06-D3(BJ)": -0.17, "rev-vdW-DF2": -0.17, "RPBE": 0.1, "ωB97M-V": -0.16}, {"member": "FeF₃(01-12) at its fivefold site", "note": "[surface] + HCl → [Fe with 1 Cl] + HF. By a learned potential, the surface with 1 Cl on its Fe atom and 1 F fewer is metastable by about 0.3 eV. HSE06-D3(BJ) is less sure here.", "r²SCAN+rVV10": -0.09, "HSE06-D3(BJ)": 0.0, "rev-vdW-DF2": -0.04, "RPBE": 0.24, "ωB97M-V": -0.09}, {"member": "GaF₃(01-12) at its fivefold site", "note": "[surface] + HCl → [Ga with 1 Cl] + HF. By a learned potential, the surface with 1 Cl on its Ga atom and 1 F fewer is metastable by about 0.2 eV.", "r²SCAN+rVV10": -0.05, "HSE06-D3(BJ)": -0.1, "rev-vdW-DF2": -0.07, "RPBE": 0.17, "ωB97M-V": -0.08}, {"member": "GaF₃(01-12) at its sixfold site", "note": "[surface] + HCl → [Ga with 1 Cl] + HF.", "r²SCAN+rVV10": -0.21, "HSE06-D3(BJ)": -0.31, "rev-vdW-DF2": -0.24, "ωB97M-V": -0.26}, {"member": "GaF₃(01-12) with one added GaF₃ unit", "note": "[surface] + HCl → [Ga with 1 Cl] + HF.", "r²SCAN+rVV10": -0.31, "HSE06-D3(BJ)": -0.41, "rev-vdW-DF2": -0.34, "ωB97M-V": -0.36}, {"member": "GaN(0001), with three F for every four top Ga atoms", "note": "[surface] + HCl → [Ga with 1 Cl] + HF. With 1 Cl, a ligand is mainly bonded to a neighbouring Ga atom. Its own record lists a doubt.", "r²SCAN+rVV10": -0.45, "rev-vdW-DF2": -0.47, "RPBE": -0.31, "ωB97M-V": -0.47}, {"member": "HfF₄(-111)", "note": "[surface] + HCl → [Hf with 1 Cl] + HF. This slab ends otherwise than ZrF₄'s of the same face, with two terminal F on the site for one, so their difference isn't the element's.", "r²SCAN+rVV10": 0.22, "HSE06-D3(BJ)": 0.13, "rev-vdW-DF2": 0.24, "RPBE": 0.3, "ωB97M-V": 0.21}, {"member": "HfF₄(100)", "note": "[surface] + HCl → [Hf with 1 Cl] + HF.", "r²SCAN+rVV10": 0.24, "HSE06-D3(BJ)": 0.15, "rev-vdW-DF2": 0.25, "RPBE": 0.35, "ωB97M-V": 0.22}, {"member": "HfF₄(100) with one added HfF₄ unit", "note": "[surface] + HCl → [Hf with 1 Cl] + HF. It starts from a rebuilt surface, 0.09 eV below the prepared one in r²SCAN+rVV10, in which the Hf atom has 6 F as neighbours. HSE06-D3(BJ), rev-vdW-DF2 and above all RPBE put the prepared surface below the rebuilt one, which shifts their values wherever only one side is rebuilt.", "r²SCAN+rVV10": 0.23, "HSE06-D3(BJ)": 0.14, "rev-vdW-DF2": 0.25, "RPBE": 0.29, "ωB97M-V": 0.22}, {"member": "InF₃(01-12)", "note": "[surface] + HCl → [In with 1 Cl] + HF.", "r²SCAN+rVV10": -0.31, "HSE06-D3(BJ)": -0.44, "rev-vdW-DF2": -0.35, "RPBE": -0.21}, {"member": "LaF₃(0001)", "note": "[surface] + HCl → [La with 1 Cl] + HF.", "r²SCAN+rVV10": -0.15, "HSE06-D3(BJ)": -0.3, "rev-vdW-DF2": -0.1, "RPBE": 0.07, "ωB97M-V": -0.22}, {"member": "LiF(100)", "note": "[surface] + HCl → [Li with 1 Cl] + HF.", "r²SCAN+rVV10": 0.29, "HSE06-D3(BJ)": 0.1, "rev-vdW-DF2": 0.36, "RPBE": 0.45, "ωB97M-V": 0.25}, {"member": "MgF₂(110)", "note": "No reliable value was found."}, {"member": "NiF₂(110)", "note": "No reliable value was found."}, {"member": "ScF₃(100) at its fivefold site", "note": "[surface] + HCl → [Sc with 1 Cl] + HF. Its own record lists a doubt.", "r²SCAN+rVV10": 0.04, "HSE06-D3(BJ)": 0.04, "rev-vdW-DF2": 0.13, "RPBE": 0.32, "ωB97M-V": -0.02}, {"member": "ScF₃(100) at its sixfold site", "note": "[surface] + HCl → [Sc with 1 Cl] + HF. Its own record lists a doubt.", "r²SCAN+rVV10": 0.04, "HSE06-D3(BJ)": 0.04, "rev-vdW-DF2": 0.13, "RPBE": 0.32, "ωB97M-V": -0.02}, {"member": "SnF₄(001)", "note": "[surface] + HCl → [Sn with 1 Cl] + HF.", "r²SCAN+rVV10": -0.29, "RPBE": -0.2, "ωB97M-V": -0.36}, {"member": "YF₃(010)", "note": "[surface] + HCl → [Y with 1 Cl] + HF.", "HSE06-D3(BJ)": 0.0, "rev-vdW-DF2": 0.16, "RPBE": 0.3, "ωB97M-V": 0.08}, {"member": "YF₃(010) with one added YF₃ unit", "note": "[surface] + HCl → [Y with 1 Cl] + HF.", "r²SCAN+rVV10": 0.03, "HSE06-D3(BJ)": -0.03, "rev-vdW-DF2": 0.11, "RPBE": 0.15, "ωB97M-V": 0.02}, {"member": "ZnF₂(101)", "note": "[surface] + HCl → [Zn with 1 Cl] + HF.", "r²SCAN+rVV10": -0.4, "HSE06-D3(BJ)": -0.5, "rev-vdW-DF2": -0.39, "RPBE": -0.24, "ωB97M-V": -0.39}, {"member": "ZnF₂(110)", "note": "[surface] + HCl → [Zn with 1 Cl] + HF.", "r²SCAN+rVV10": -0.25, "HSE06-D3(BJ)": -0.3, "rev-vdW-DF2": -0.29, "RPBE": -0.08, "ωB97M-V": -0.29}, {"member": "ZnF₂(110) with one added ZnF₂ unit", "note": "[surface] + HCl → [Zn with 1 Cl] + HF.", "r²SCAN+rVV10": -0.41, "HSE06-D3(BJ)": -0.53, "ωB97M-V": -0.42}, {"member": "amorphous AlF₃", "note": "[surface] + HCl → [Al with 1 Cl] + HF. Its own record lists a doubt.", "HSE06-D3(BJ)": 0.23, "rev-vdW-DF2": 0.32, "ωB97M-V": 0.3}, {"member": "amorphous AlOF", "note": "[surface] + HCl → [Al with 1 Cl] + HF. It starts from a rebuilt surface, 0.21 eV below the prepared one in r²SCAN+rVV10, in which the Al atom has 4 F and 2 O as neighbours. An O and an F have also traded sites about 5 Å from that atom, which gives 0.05 eV of that gain. With 1 Cl, 1 of the surface's own O has changed site. That state's energy includes this, on which the methods can differ much. Its own record lists a doubt.", "r²SCAN+rVV10": 0.29, "HSE06-D3(BJ)": 0.18, "RPBE": 0.4, "ωB97M-V": 0.28}, {"member": "amorphous Al₂O₃ with 7.2 F per nm²", "note": "[surface] + HCl → [Al with 1 Cl] + HF. The whole face can rebuild to a lower form. Its own record lists a doubt.", "r²SCAN+rVV10": 0.24, "rev-vdW-DF2": 0.24, "RPBE": 0.29, "ωB97M-V": 0.21}, {"member": "amorphous GaF₃", "note": "[surface] + HCl → [Ga with 1 Cl] + HF. Its own record lists a doubt.", "r²SCAN+rVV10": -0.36, "rev-vdW-DF2": -0.38, "ωB97M-V": -0.4}, {"member": "amorphous HfF₄", "note": "[surface] + HCl → [Hf with 1 Cl] + HF. Its own record lists a doubt.", "r²SCAN+rVV10": 0.19, "HSE06-D3(BJ)": 0.1, "rev-vdW-DF2": 0.21, "ωB97M-V": 0.17}, {"member": "amorphous HfOF₂", "note": "[surface] + HCl → [Hf with 1 Cl] + HF. It starts from a rebuilt surface, 0.24 eV below the prepared one in r²SCAN+rVV10, in which the Hf atom has moved 2.1 Å and has 6 F and 1 O as neighbours. Its own record lists a doubt.", "r²SCAN+rVV10": 0.25, "HSE06-D3(BJ)": 0.15, "rev-vdW-DF2": 0.26, "RPBE": 0.31, "ωB97M-V": 0.23}, {"member": "amorphous HfO₂ with 6.7 F per nm²", "note": "[surface] + HCl → [Hf with 1 Cl] + HF. It starts from a rebuilt surface, 0.21 eV below the prepared one in r²SCAN+rVV10, in which the Hf atom has 5 F and 1 O as neighbours. An O and an F beside that atom have traded sites. The whole face can rebuild to a lower form. Its own record lists a doubt.", "r²SCAN+rVV10": 0.2, "HSE06-D3(BJ)": 0.03, "rev-vdW-DF2": 0.18, "RPBE": 0.27, "ωB97M-V": 0.18}, {"member": "amorphous SiO₂ with 4.1 F per nm²", "note": "[surface] + HCl → [Si with 1 Cl] + HF. The whole face can rebuild to a lower form. Its own record lists a doubt.", "r²SCAN+rVV10": 0.58, "HSE06-D3(BJ)": 0.47, "rev-vdW-DF2": 0.52, "RPBE": 0.52, "ωB97M-V": 0.54}, {"member": "amorphous ZrF₄", "note": "[surface] + HCl → [Zr with 1 Cl] + HF. Its own record lists a doubt.", "r²SCAN+rVV10": 0.26, "HSE06-D3(BJ)": 0.18, "rev-vdW-DF2": 0.28, "RPBE": 0.34, "ωB97M-V": 0.28}, {"member": "fluorinated MgO(111), with 13.1 F per nm²", "note": "[surface] + HCl → [Mg with 1 Cl] + HF. Its own record lists a doubt.", "r²SCAN+rVV10": 0.72, "HSE06-D3(BJ)": 0.51, "rev-vdW-DF2": 0.75, "RPBE": 0.91, "ωB97M-V": 0.66}, {"member": "fluorinated anatase TiO₂(101), with 10.3 F per nm²", "note": "[surface] + HCl → [Ti with 1 Cl] + HF.", "r²SCAN+rVV10": 0.21, "HSE06-D3(BJ)": 0.09, "rev-vdW-DF2": 0.18, "RPBE": 0.31, "ωB97M-V": 0.24}, {"member": "fluorinated bixbyite In₂O₃(111), with 3.4 F per nm²", "note": "[surface] + HCl → [In with 1 Cl] + HF.", "r²SCAN+rVV10": -0.39, "rev-vdW-DF2": -0.37, "RPBE": -0.18}, {"member": "fluorinated bixbyite Y₂O₃(111), with 3.1 F per nm²", "note": "[surface] + HCl → [Y with 1 Cl] + HF.", "r²SCAN+rVV10": -0.01, "HSE06-D3(BJ)": -0.17, "rev-vdW-DF2": 0.04, "RPBE": 0.18, "ωB97M-V": -0.02}, {"member": "fluorinated monoclinic HfO₂(-111), with 18.3 F per nm²", "note": "[surface] + HCl → [Hf with 1 Cl] + HF. It starts from a rebuilt surface, 1.19 eV below the prepared one in r²SCAN+rVV10, in which the Hf atom has already come out onto the surface, 6.3 Å from its site, and has 6 F as neighbours. An O and an F have also traded sites 8 Å from that atom, which gives 0.2 eV of that gain. The whole face can rebuild to a lower form. Its own record lists a doubt.", "r²SCAN+rVV10": 0.22, "HSE06-D3(BJ)": 0.13, "rev-vdW-DF2": 0.25, "RPBE": 0.31, "ωB97M-V": 0.2}, {"member": "fluorinated monoclinic ZrO₂(-111), with 18.0 F per nm²", "note": "[surface] + HCl → [Zr with 1 Cl] + HF. It starts from a rebuilt surface, 0.85 eV below the prepared one in r²SCAN+rVV10, in which the Zr atom has already come out onto the surface, 6.4 Å from its site, and has 6 F as neighbours. An O and an F have also traded sites 8 Å from that atom, which gives 0.2 eV of that gain. The whole face can rebuild to a lower form. Its own record lists a doubt.", "r²SCAN+rVV10": 0.23, "HSE06-D3(BJ)": 0.15, "rev-vdW-DF2": 0.26, "ωB97M-V": 0.23}, {"member": "fluorinated rutile SnO₂(110), with 9.3 F per nm²", "note": "[surface] + HCl → [Sn with 1 Cl] + HF. Its own record lists a doubt.", "r²SCAN+rVV10": -0.22, "HSE06-D3(BJ)": -0.38, "rev-vdW-DF2": -0.25, "RPBE": -0.08, "ωB97M-V": -0.3}, {"member": "fluorinated wurtzite ZnO(10-10), with 11.9 F per nm²", "note": "[surface] + HCl → [Zn with 1 Cl] + HF. The whole face can rebuild to a lower form.", "r²SCAN+rVV10": -0.58, "HSE06-D3(BJ)": -0.7, "rev-vdW-DF2": -0.55, "RPBE": -0.37}, {"member": "fluorinated α-Al₂O₃(0001), with 10.2 F per nm²", "note": "[surface] + HCl → [Al with 1 Cl] + HF. It starts from a rebuilt surface, 0.97 eV below the prepared one in r²SCAN+rVV10, in which the Al atom has moved 5.5 Å and has 3 F and 3 O as neighbours. Its own record lists a doubt.", "r²SCAN+rVV10": 0.22, "HSE06-D3(BJ)": 0.06, "rev-vdW-DF2": 0.19, "RPBE": 0.16, "ωB97M-V": 0.22}, {"member": "fluorinated α-Al₂O₃(0001), with 15.3 F per nm²", "note": "[surface] + HCl → [Al with 1 Cl] + HF. Its own record lists a doubt.", "r²SCAN+rVV10": 1.15, "HSE06-D3(BJ)": 0.95, "RPBE": 1.3, "ωB97M-V": 1.07}, {"member": "fluorinated β-Ga₂O₃(010), with 11.6 F per nm²", "note": "[surface] + HCl → [Ga with 1 Cl] + HF. The whole face can rebuild to a lower form.", "r²SCAN+rVV10": -0.38, "HSE06-D3(BJ)": -0.53, "rev-vdW-DF2": -0.39, "RPBE": -0.22, "ωB97M-V": -0.39}, {"member": "α-AlF₃(01-12) at its fivefold site", "note": "[surface] + HCl → [Al with 1 Cl] + HF. By a learned potential, the surface with 1 Cl on its Al atom and 1 F fewer is metastable by about 0.7 eV.", "r²SCAN+rVV10": 1.0, "HSE06-D3(BJ)": 0.9, "rev-vdW-DF2": 0.97, "RPBE": 1.16}, {"member": "α-AlF₃(01-12) at its sixfold site", "note": "[surface] + HCl → [Al with 1 Cl] + HF.", "r²SCAN+rVV10": 0.35, "HSE06-D3(BJ)": 0.25, "rev-vdW-DF2": 0.35, "RPBE": 0.42, "ωB97M-V": 0.31}, {"member": "α-AlF₃(01-12) with one added AlF₃ unit", "note": "[surface] + HCl → [Al with 1 Cl] + HF.", "r²SCAN+rVV10": 0.32, "HSE06-D3(BJ)": 0.22, "rev-vdW-DF2": 0.32, "RPBE": 0.3, "ωB97M-V": 0.29}, {"member": "α-AlF₃(11-20)", "note": "[surface] + HCl → [Al with 1 Cl] + HF.", "r²SCAN+rVV10": 0.27, "HSE06-D3(BJ)": 0.18, "rev-vdW-DF2": 0.28, "RPBE": 0.37, "ωB97M-V": 0.24}, {"member": "α-cristobalite SiO₂(101) with 4.9 F per nm²", "note": "[surface] + HCl → [Si with 1 Cl] + HF.", "r²SCAN+rVV10": 0.54, "HSE06-D3(BJ)": 0.42, "rev-vdW-DF2": 0.48, "RPBE": 0.52, "ωB97M-V": 0.5}, {"member": "β-PbF₂(111)", "note": "[surface] + HCl → [Pb with 1 Cl] + HF. With 1 Cl, 1 of the surface's own F has gone to a new site, and that state's energy includes this, on which the methods can differ much. With a first anionic ligand this site rebuilds locally, which in three cases gained only 0.1 to 0.2 eV in r²SCAN+rVV10. The other methods probably differ mostly over that, and not over the exchange. The vacancy rebuilds likewise. The whole face can rebuild to a lower form. Its own record lists a doubt.", "r²SCAN+rVV10": -0.44, "HSE06-D3(BJ)": -0.26, "rev-vdW-DF2": 0.1, "RPBE": 0.78, "ωB97M-V": -0.42}, {"member": "β-Si₃N₄(0001) with 6.0 F and 6.0 NH per nm²", "note": "[surface] + HCl → [Si with 1 Cl] + HF. Its own record lists a doubt.", "r²SCAN+rVV10": 0.66, "HSE06-D3(BJ)": 0.48, "RPBE": 0.7, "ωB97M-V": 0.6}, {"member": "β-ZrF₄(-111)", "note": "[surface] + HCl → [Zr with 1 Cl] + HF.", "r²SCAN+rVV10": 0.27, "HSE06-D3(BJ)": 0.19, "rev-vdW-DF2": 0.29, "RPBE": 0.35, "ωB97M-V": 0.3}, {"member": "β-ZrF₄(100)", "note": "[surface] + HCl → [Zr with 1 Cl] + HF.", "r²SCAN+rVV10": 0.26, "HSE06-D3(BJ)": 0.18, "rev-vdW-DF2": 0.27, "RPBE": 0.38, "ωB97M-V": 0.27}, {"member": "β-ZrF₄(100) with one added ZrF₄ unit", "note": "[surface] + HCl → [Zr with 1 Cl] + HF. It starts from a rebuilt surface, 0.06 eV below the prepared one in r²SCAN+rVV10, in which the Zr atom has 6 F as neighbours. HSE06-D3(BJ), rev-vdW-DF2 and above all RPBE put the prepared surface below the rebuilt one, which shifts their values wherever only one side is rebuilt.", "r²SCAN+rVV10": 0.25, "HSE06-D3(BJ)": 0.18, "rev-vdW-DF2": 0.28, "ωB97M-V": 0.28}]}, {"quantity": "the energy to take up the last ligand from another reagent, in eV", "methods_and_checks": ["A model of a step in thermal atomic layer etching. Materials and reagents are varied systematically, so this pair needn't be a known or workable etch. Each value is the energy of its equation's right side less the left, so a large positive one is a very unfavourable step. What isn't in square brackets is a gas. Each gas is the one written molecule, though some would condense or form dimers, as those of Al and Ga do strongly. Plane-wave PAW DFT, with no zero-point terms. Learned potentials proposed the structures, r²SCAN+rVV10 converged them, and any other method is a single point on those. RPBE has no dispersion term, so can put a state that dispersion binds, as it does a large adsorbed molecule, far too high. This sort missed our check against the temperatures at which chlorosilanes and TiCl₄ begin to etch fluoride powders, which tests only an order. Over 17 cases, the energy of an atom's whole removal from one flat face in r²SCAN+rVV10 put 28 of 38 like pairs (74%) in the measured order, where the mark was 75% and chance gives 50%. Those cases rest on seven slabs, and no other ligand or sort of surface was tested. With two or more ligands on the atom, one search alone can miss a far lower form. "], "members": [{"member": "AlN(0001), with three F for every four top Al atoms", "note": "[surface] + SiCl₄ → [Al with 1 Cl] + SiFCl₃. With 1 Cl, 5 of the surface's own F have gone to new sites, and that state's energy includes this, on which the methods can differ much. Its own record lists a doubt.", "HSE06-D3(BJ)": -0.65, "rev-vdW-DF2": -0.5, "RPBE": -0.34}, {"member": "BaF₂(111)", "note": "[surface] + SiCl₄ → [Ba with 1 Cl] + SiFCl₃.", "r²SCAN+rVV10": -0.83, "HSE06-D3(BJ)": -0.88, "rev-vdW-DF2": -0.7, "ωB97M-V": -0.85}, {"member": "CaF₂(111)", "note": "[surface] + SiCl₄ → [Ca with 1 Cl] + SiFCl₃.", "r²SCAN+rVV10": -0.73, "HSE06-D3(BJ)": -0.76, "RPBE": -0.45, "ωB97M-V": -0.72}, {"member": "CdF₂(111)", "note": "[surface] + SiCl₄ → [Cd with 1 Cl] + SiFCl₃.", "r²SCAN+rVV10": -1.31, "HSE06-D3(BJ)": -1.34, "rev-vdW-DF2": -1.21, "RPBE": -0.98, "ωB97M-V": -1.29}, {"member": "CoF₂(110)", "note": "[surface] + SiCl₄ → [Co with 1 Cl] + SiFCl₃. HSE06-D3(BJ), RPBE and rev-vdW-DF2 are less sure here.", "r²SCAN+rVV10": -1.0, "HSE06-D3(BJ)": -0.91, "RPBE": -0.73}, {"member": "CrF₃(01-12) at its fivefold site", "note": "[surface] + SiCl₄ → [Cr with 1 Cl] + SiFCl₃. HSE06-D3(BJ) and rev-vdW-DF2 are less sure here. Its own record lists a doubt.", "r²SCAN+rVV10": -0.72, "HSE06-D3(BJ)": -0.61, "rev-vdW-DF2": -0.65, "RPBE": -0.36, "ωB97M-V": -0.68}, {"member": "FeF₃(01-12) at its fivefold site", "note": "[surface] + SiCl₄ → [Fe with 1 Cl] + SiFCl₃. By a learned potential, the surface with 1 Cl on its Fe atom and 1 F fewer is metastable by about 0.3 eV. HSE06-D3(BJ) is less sure here.", "rev-vdW-DF2": -0.52, "RPBE": -0.23, "ωB97M-V": -0.61}, {"member": "GaF₃(01-12) at its fivefold site", "note": "[surface] + SiCl₄ → [Ga with 1 Cl] + SiFCl₃. By a learned potential, the surface with 1 Cl on its Ga atom and 1 F fewer is metastable by about 0.2 eV.", "HSE06-D3(BJ)": -0.53, "rev-vdW-DF2": -0.55, "RPBE": -0.29, "ωB97M-V": -0.6}, {"member": "GaF₃(01-12) at its sixfold site", "note": "[surface] + SiCl₄ → [Ga with 1 Cl] + SiFCl₃.", "r²SCAN+rVV10": -0.75, "HSE06-D3(BJ)": -0.75, "rev-vdW-DF2": -0.72, "RPBE": -0.58, "ωB97M-V": -0.78}, {"member": "GaF₃(01-12) with one added GaF₃ unit", "note": "[surface] + SiCl₄ → [Ga with 1 Cl] + SiFCl₃.", "r²SCAN+rVV10": -0.85, "HSE06-D3(BJ)": -0.85, "rev-vdW-DF2": -0.82, "ωB97M-V": -0.88}, {"member": "GaN(0001), with three F for every four top Ga atoms", "note": "[surface] + SiCl₄ → [Ga with 1 Cl] + SiFCl₃. With 1 Cl, a ligand is mainly bonded to a neighbouring Ga atom. Its own record lists a doubt.", "HSE06-D3(BJ)": -1.08, "rev-vdW-DF2": -0.95, "RPBE": -0.77}, {"member": "HfF₄(-111)", "note": "[surface] + SiCl₄ → [Hf with 1 Cl] + SiFCl₃. This slab ends otherwise than ZrF₄'s of the same face, with two terminal F on the site for one, so their difference isn't the element's.", "r²SCAN+rVV10": -0.32, "HSE06-D3(BJ)": -0.3, "rev-vdW-DF2": -0.24, "RPBE": -0.16, "ωB97M-V": -0.31}, {"member": "HfF₄(100)", "note": "[surface] + SiCl₄ → [Hf with 1 Cl] + SiFCl₃.", "r²SCAN+rVV10": -0.3, "HSE06-D3(BJ)": -0.29, "rev-vdW-DF2": -0.23, "RPBE": -0.11, "ωB97M-V": -0.3}, {"member": "HfF₄(100) with one added HfF₄ unit", "note": "[surface] + SiCl₄ → [Hf with 1 Cl] + SiFCl₃. It starts from a rebuilt surface, 0.09 eV below the prepared one in r²SCAN+rVV10, in which the Hf atom has 6 F as neighbours. HSE06-D3(BJ), rev-vdW-DF2 and above all RPBE put the prepared surface below the rebuilt one, which shifts their values wherever only one side is rebuilt.", "r²SCAN+rVV10": -0.32, "HSE06-D3(BJ)": -0.29, "rev-vdW-DF2": -0.23, "RPBE": -0.17, "ωB97M-V": -0.3}, {"member": "InF₃(01-12)", "note": "[surface] + SiCl₄ → [In with 1 Cl] + SiFCl₃.", "HSE06-D3(BJ)": -0.88, "rev-vdW-DF2": -0.83, "RPBE": -0.68, "ωB97M-V": -0.85}, {"member": "LaF₃(0001)", "note": "[surface] + SiCl₄ → [La with 1 Cl] + SiFCl₃.", "r²SCAN+rVV10": -0.7, "HSE06-D3(BJ)": -0.73, "rev-vdW-DF2": -0.58, "RPBE": -0.39, "ωB97M-V": -0.74}, {"member": "LiF(100)", "note": "[surface] + SiCl₄ → [Li with 1 Cl] + SiFCl₃.", "r²SCAN+rVV10": -0.25, "HSE06-D3(BJ)": -0.34, "rev-vdW-DF2": -0.11, "RPBE": -0.01, "ωB97M-V": -0.27}, {"member": "MgF₂(110)", "note": "No reliable value was found."}, {"member": "NiF₂(110)", "note": "No reliable value was found."}, {"member": "ScF₃(100) at its fivefold site", "note": "[surface] + SiCl₄ → [Sc with 1 Cl] + SiFCl₃. Its own record lists a doubt.", "r²SCAN+rVV10": -0.5, "HSE06-D3(BJ)": -0.39, "rev-vdW-DF2": -0.35, "RPBE": -0.14, "ωB97M-V": -0.54}, {"member": "ScF₃(100) at its sixfold site", "note": "[surface] + SiCl₄ → [Sc with 1 Cl] + SiFCl₃. Its own record lists a doubt.", "r²SCAN+rVV10": -0.5, "HSE06-D3(BJ)": -0.39, "rev-vdW-DF2": -0.35, "RPBE": -0.14, "ωB97M-V": -0.54}, {"member": "SnF₄(001)", "note": "[surface] + SiCl₄ → [Sn with 1 Cl] + SiFCl₃.", "r²SCAN+rVV10": -0.84, "rev-vdW-DF2": -0.81, "RPBE": -0.66, "ωB97M-V": -0.88}, {"member": "YF₃(010)", "note": "[surface] + SiCl₄ → [Y with 1 Cl] + SiFCl₃.", "rev-vdW-DF2": -0.32, "RPBE": -0.16, "ωB97M-V": -0.44}, {"member": "YF₃(010) with one added YF₃ unit", "note": "[surface] + SiCl₄ → [Y with 1 Cl] + SiFCl₃.", "r²SCAN+rVV10": -0.52, "HSE06-D3(BJ)": -0.47, "rev-vdW-DF2": -0.37, "RPBE": -0.31, "ωB97M-V": -0.5}, {"member": "ZnF₂(101)", "note": "[surface] + SiCl₄ → [Zn with 1 Cl] + SiFCl₃.", "r²SCAN+rVV10": -0.95, "HSE06-D3(BJ)": -0.93, "rev-vdW-DF2": -0.87, "RPBE": -0.7, "ωB97M-V": -0.91}, {"member": "ZnF₂(110)", "note": "[surface] + SiCl₄ → [Zn with 1 Cl] + SiFCl₃.", "r²SCAN+rVV10": -0.8, "HSE06-D3(BJ)": -0.74, "rev-vdW-DF2": -0.77, "RPBE": -0.55, "ωB97M-V": -0.81}, {"member": "ZnF₂(110) with one added ZnF₂ unit", "note": "[surface] + SiCl₄ → [Zn with 1 Cl] + SiFCl₃.", "r²SCAN+rVV10": -0.95, "rev-vdW-DF2": -0.91, "ωB97M-V": -0.95}, {"member": "amorphous AlF₃", "note": "[surface] + SiCl₄ → [Al with 1 Cl] + SiFCl₃. Its own record lists a doubt.", "r²SCAN+rVV10": -0.22, "HSE06-D3(BJ)": -0.2, "rev-vdW-DF2": -0.16, "RPBE": -0.14, "ωB97M-V": -0.23}, {"member": "amorphous AlOF", "note": "[surface] + SiCl₄ → [Al with 1 Cl] + SiFCl₃. It starts from a rebuilt surface, 0.21 eV below the prepared one in r²SCAN+rVV10, in which the Al atom has 4 F and 2 O as neighbours. An O and an F have also traded sites about 5 Å from that atom, which gives 0.05 eV of that gain. With 1 Cl, 1 of the surface's own O has changed site. That state's energy includes this, on which the methods can differ much. Its own record lists a doubt.", "r²SCAN+rVV10": -0.26, "HSE06-D3(BJ)": -0.26, "rev-vdW-DF2": -0.15, "RPBE": -0.06, "ωB97M-V": -0.25}, {"member": "amorphous Al₂O₃ with 7.2 F per nm²", "note": "[surface] + SiCl₄ → [Al with 1 Cl] + SiFCl₃. The whole face can rebuild to a lower form. Its own record lists a doubt.", "r²SCAN+rVV10": -0.31, "HSE06-D3(BJ)": -0.31, "rev-vdW-DF2": -0.23, "RPBE": -0.17, "ωB97M-V": -0.32}, {"member": "amorphous GaF₃", "note": "[surface] + SiCl₄ → [Ga with 1 Cl] + SiFCl₃. Its own record lists a doubt.", "r²SCAN+rVV10": -0.9, "HSE06-D3(BJ)": -0.89}, {"member": "amorphous HfF₄", "note": "[surface] + SiCl₄ → [Hf with 1 Cl] + SiFCl₃. Its own record lists a doubt.", "r²SCAN+rVV10": -0.36, "rev-vdW-DF2": -0.26, "RPBE": -0.13, "ωB97M-V": -0.35}, {"member": "amorphous HfOF₂", "note": "[surface] + SiCl₄ → [Hf with 1 Cl] + SiFCl₃. It starts from a rebuilt surface, 0.24 eV below the prepared one in r²SCAN+rVV10, in which the Hf atom has moved 2.1 Å and has 6 F and 1 O as neighbours. Its own record lists a doubt.", "r²SCAN+rVV10": -0.3, "HSE06-D3(BJ)": -0.29, "rev-vdW-DF2": -0.22, "RPBE": -0.16, "ωB97M-V": -0.29}, {"member": "amorphous HfO₂ with 6.7 F per nm²", "note": "[surface] + SiCl₄ → [Hf with 1 Cl] + SiFCl₃. It starts from a rebuilt surface, 0.21 eV below the prepared one in r²SCAN+rVV10, in which the Hf atom has 5 F and 1 O as neighbours. An O and an F beside that atom have traded sites. The whole face can rebuild to a lower form. Its own record lists a doubt.", "r²SCAN+rVV10": -0.34, "HSE06-D3(BJ)": -0.4, "rev-vdW-DF2": -0.3, "RPBE": -0.19, "ωB97M-V": -0.34}, {"member": "amorphous SiO₂ with 4.1 F per nm²", "note": "[surface] + SiCl₄ → [Si with 1 Cl] + SiFCl₃. The whole face can rebuild to a lower form. Its own record lists a doubt.", "r²SCAN+rVV10": 0.03, "HSE06-D3(BJ)": 0.03, "rev-vdW-DF2": 0.04, "RPBE": 0.06, "ωB97M-V": 0.02}, {"member": "amorphous ZrF₄", "note": "[surface] + SiCl₄ → [Zr with 1 Cl] + SiFCl₃. Its own record lists a doubt.", "r²SCAN+rVV10": -0.29, "HSE06-D3(BJ)": -0.25, "rev-vdW-DF2": -0.2, "ωB97M-V": -0.24}, {"member": "fluorinated MgO(111), with 13.1 F per nm²", "note": "[surface] + SiCl₄ → [Mg with 1 Cl] + SiFCl₃. Its own record lists a doubt.", "r²SCAN+rVV10": 0.17, "HSE06-D3(BJ)": 0.07, "rev-vdW-DF2": 0.27, "RPBE": 0.45, "ωB97M-V": 0.14}, {"member": "fluorinated anatase TiO₂(101), with 10.3 F per nm²", "note": "[surface] + SiCl₄ → [Ti with 1 Cl] + SiFCl₃.", "HSE06-D3(BJ)": -0.34, "rev-vdW-DF2": -0.3, "RPBE": -0.15, "ωB97M-V": -0.28}, {"member": "fluorinated bixbyite In₂O₃(111), with 3.4 F per nm²", "note": "[surface] + SiCl₄ → [In with 1 Cl] + SiFCl₃.", "r²SCAN+rVV10": -0.93, "HSE06-D3(BJ)": -1.01, "rev-vdW-DF2": -0.85, "ωB97M-V": -0.95}, {"member": "fluorinated bixbyite Y₂O₃(111), with 3.1 F per nm²", "note": "[surface] + SiCl₄ → [Y with 1 Cl] + SiFCl₃.", "r²SCAN+rVV10": -0.55, "HSE06-D3(BJ)": -0.61, "rev-vdW-DF2": -0.44, "RPBE": -0.28, "ωB97M-V": -0.54}, {"member": "fluorinated monoclinic HfO₂(-111), with 18.3 F per nm²", "note": "[surface] + SiCl₄ → [Hf with 1 Cl] + SiFCl₃. It starts from a rebuilt surface, 1.19 eV below the prepared one in r²SCAN+rVV10, in which the Hf atom has already come out onto the surface, 6.3 Å from its site, and has 6 F as neighbours. An O and an F have also traded sites 8 Å from that atom, which gives 0.2 eV of that gain. The whole face can rebuild to a lower form. Its own record lists a doubt.", "r²SCAN+rVV10": -0.32, "HSE06-D3(BJ)": -0.31, "rev-vdW-DF2": -0.23, "RPBE": -0.15, "ωB97M-V": -0.32}, {"member": "fluorinated monoclinic ZrO₂(-111), with 18.0 F per nm²", "note": "[surface] + SiCl₄ → [Zr with 1 Cl] + SiFCl₃. It starts from a rebuilt surface, 0.85 eV below the prepared one in r²SCAN+rVV10, in which the Zr atom has already come out onto the surface, 6.4 Å from its site, and has 6 F as neighbours. An O and an F have also traded sites 8 Å from that atom, which gives 0.2 eV of that gain. The whole face can rebuild to a lower form. Its own record lists a doubt.", "r²SCAN+rVV10": -0.32, "HSE06-D3(BJ)": -0.29, "rev-vdW-DF2": -0.22, "RPBE": -0.13, "ωB97M-V": -0.29}, {"member": "fluorinated rutile SnO₂(110), with 9.3 F per nm²", "note": "[surface] + SiCl₄ → [Sn with 1 Cl] + SiFCl₃. Its own record lists a doubt.", "r²SCAN+rVV10": -0.77, "HSE06-D3(BJ)": -0.81, "rev-vdW-DF2": -0.73, "RPBE": -0.54, "ωB97M-V": -0.82}, {"member": "fluorinated wurtzite ZnO(10-10), with 11.9 F per nm²", "note": "[surface] + SiCl₄ → [Zn with 1 Cl] + SiFCl₃. The whole face can rebuild to a lower form.", "r²SCAN+rVV10": -1.12, "HSE06-D3(BJ)": -1.13, "rev-vdW-DF2": -1.03, "RPBE": -0.83}, {"member": "fluorinated α-Al₂O₃(0001), with 10.2 F per nm²", "note": "[surface] + SiCl₄ → [Al with 1 Cl] + SiFCl₃. It starts from a rebuilt surface, 0.97 eV below the prepared one in r²SCAN+rVV10, in which the Al atom has moved 5.5 Å and has 3 F and 3 O as neighbours. Its own record lists a doubt.", "r²SCAN+rVV10": -0.32, "HSE06-D3(BJ)": -0.38, "rev-vdW-DF2": -0.29, "RPBE": -0.3, "ωB97M-V": -0.3}, {"member": "fluorinated α-Al₂O₃(0001), with 15.3 F per nm²", "note": "[surface] + SiCl₄ → [Al with 1 Cl] + SiFCl₃. Its own record lists a doubt.", "r²SCAN+rVV10": 0.61, "HSE06-D3(BJ)": 0.52, "rev-vdW-DF2": 0.62, "RPBE": 0.83, "ωB97M-V": 0.55}, {"member": "fluorinated β-Ga₂O₃(010), with 11.6 F per nm²", "note": "[surface] + SiCl₄ → [Ga with 1 Cl] + SiFCl₃. The whole face can rebuild to a lower form.", "r²SCAN+rVV10": -0.93, "HSE06-D3(BJ)": -0.97, "RPBE": -0.68, "ωB97M-V": -0.91}, {"member": "α-AlF₃(01-12) at its fivefold site", "note": "[surface] + SiCl₄ → [Al with 1 Cl] + SiFCl₃. By a learned potential, the surface with 1 Cl on its Al atom and 1 F fewer is metastable by about 0.7 eV.", "r²SCAN+rVV10": 0.45, "HSE06-D3(BJ)": 0.47, "rev-vdW-DF2": 0.49, "RPBE": 0.69, "ωB97M-V": 0.44}, {"member": "α-AlF₃(01-12) at its sixfold site", "note": "[surface] + SiCl₄ → [Al with 1 Cl] + SiFCl₃.", "r²SCAN+rVV10": -0.19, "HSE06-D3(BJ)": -0.18, "rev-vdW-DF2": -0.13, "RPBE": -0.04, "ωB97M-V": -0.21}, {"member": "α-AlF₃(01-12) with one added AlF₃ unit", "note": "[surface] + SiCl₄ → [Al with 1 Cl] + SiFCl₃.", "r²SCAN+rVV10": -0.23, "HSE06-D3(BJ)": -0.21, "rev-vdW-DF2": -0.16, "RPBE": -0.16, "ωB97M-V": -0.24}, {"member": "α-AlF₃(11-20)", "note": "[surface] + SiCl₄ → [Al with 1 Cl] + SiFCl₃.", "r²SCAN+rVV10": -0.27, "HSE06-D3(BJ)": -0.25, "rev-vdW-DF2": -0.2, "RPBE": -0.09, "ωB97M-V": -0.28}, {"member": "α-cristobalite SiO₂(101) with 4.9 F per nm²", "note": "[surface] + SiCl₄ → [Si with 1 Cl] + SiFCl₃.", "r²SCAN+rVV10": -0.01, "HSE06-D3(BJ)": -0.02, "rev-vdW-DF2": 0.0, "RPBE": 0.06, "ωB97M-V": -0.02}, {"member": "β-PbF₂(111)", "note": "[surface] + SiCl₄ → [Pb with 1 Cl] + SiFCl₃. With 1 Cl, 1 of the surface's own F has gone to a new site, and that state's energy includes this, on which the methods can differ much. With a first anionic ligand this site rebuilds locally, which in three cases gained only 0.1 to 0.2 eV in r²SCAN+rVV10. The other methods probably differ mostly over that, and not over the exchange. The vacancy rebuilds likewise. The whole face can rebuild to a lower form. Its own record lists a doubt.", "r²SCAN+rVV10": -0.98, "HSE06-D3(BJ)": -0.69, "rev-vdW-DF2": -0.38, "RPBE": 0.31, "ωB97M-V": -0.94}, {"member": "β-Si₃N₄(0001) with 6.0 F and 6.0 NH per nm²", "note": "[surface] + SiCl₄ → [Si with 1 Cl] + SiFCl₃. Its own record lists a doubt.", "HSE06-D3(BJ)": 0.05, "rev-vdW-DF2": 0.11, "RPBE": 0.24, "ωB97M-V": 0.08}, {"member": "β-ZrF₄(-111)", "note": "[surface] + SiCl₄ → [Zr with 1 Cl] + SiFCl₃.", "r²SCAN+rVV10": -0.27, "HSE06-D3(BJ)": -0.24, "rev-vdW-DF2": -0.19, "RPBE": -0.11, "ωB97M-V": -0.23}, {"member": "β-ZrF₄(100)", "note": "[surface] + SiCl₄ → [Zr with 1 Cl] + SiFCl₃.", "r²SCAN+rVV10": -0.29, "HSE06-D3(BJ)": -0.26, "rev-vdW-DF2": -0.21, "RPBE": -0.08, "ωB97M-V": -0.25}, {"member": "β-ZrF₄(100) with one added ZrF₄ unit", "note": "[surface] + SiCl₄ → [Zr with 1 Cl] + SiFCl₃. It starts from a rebuilt surface, 0.06 eV below the prepared one in r²SCAN+rVV10, in which the Zr atom has 6 F as neighbours. HSE06-D3(BJ), rev-vdW-DF2 and above all RPBE put the prepared surface below the rebuilt one, which shifts their values wherever only one side is rebuilt.", "r²SCAN+rVV10": -0.29, "HSE06-D3(BJ)": -0.25, "rev-vdW-DF2": -0.2, "RPBE": -0.14, "ωB97M-V": -0.24}]}, {"quantity": "the energy for the atom to leave with its ligands, in eV", "methods_and_checks": ["A model of a step in thermal atomic layer etching. Materials and reagents are varied systematically, so this pair needn't be a known or workable etch. Each value is the energy of its equation's right side less the left, so a large positive one is a very unfavourable step. What isn't in square brackets is a gas. Each gas is the one written molecule, though some would condense or form dimers, as those of Al and Ga do strongly. Plane-wave PAW DFT, with no zero-point terms. Learned potentials proposed the structures, r²SCAN+rVV10 converged them, and any other method is a single point on those. RPBE has no dispersion term, so can put a state that dispersion binds, as it does a large adsorbed molecule, far too high. This sort missed our check against the temperatures at which chlorosilanes and TiCl₄ begin to etch fluoride powders, which tests only an order. Over 17 cases, the energy of an atom's whole removal from one flat face in r²SCAN+rVV10 put 28 of 38 like pairs (74%) in the measured order, where the mark was 75% and chance gives 50%. Those cases rest on seven slabs, and no other ligand or sort of surface was tested. With two or more ligands on the atom, one search alone can miss a far lower form. "], "members": [{"member": "BaF₂(111)", "note": "[Ba with 1 Cl] → [vacancy] + BaFCl.", "r²SCAN+rVV10": 5.99, "HSE06-D3(BJ)": 5.97, "rev-vdW-DF2": 5.52, "RPBE": 4.2, "ωB97M-V": 6.19}, {"member": "CaF₂(111)", "note": "[Ca with 1 Cl] → [vacancy] + CaFCl.", "r²SCAN+rVV10": 6.48, "HSE06-D3(BJ)": 6.46, "rev-vdW-DF2": 5.86, "RPBE": 4.54, "ωB97M-V": 6.56}, {"member": "CdF₂(111)", "note": "[Cd with 1 Cl] → [vacancy] + CdFCl.", "r²SCAN+rVV10": 4.71, "HSE06-D3(BJ)": 4.2, "rev-vdW-DF2": 3.72, "RPBE": 2.16, "ωB97M-V": 4.61}, {"member": "CoF₂(110)", "note": "[Co with 1 Cl] → [vacancy] + CoFCl. In r²SCAN+rVV10 the vacancy can heal by 0.5 eV. HSE06-D3(BJ), RPBE and rev-vdW-DF2 are less sure here.", "r²SCAN+rVV10": 4.42, "HSE06-D3(BJ)": 4.15, "rev-vdW-DF2": 3.3, "RPBE": 1.75}, {"member": "CrF₃(01-12) at its fivefold site", "note": "[Cr with 1 Cl] → [vacancy] + CrF₂Cl. In r²SCAN+rVV10 the vacancy can heal by 1.5 eV. HSE06-D3(BJ) and rev-vdW-DF2 are less sure here. Its own record lists a doubt. ", "r²SCAN+rVV10": 6.26, "HSE06-D3(BJ)": 5.82, "rev-vdW-DF2": 4.81, "RPBE": 2.87}, {"member": "FeF₃(01-12) at its fivefold site", "note": "[Fe with 1 Cl] → [vacancy] + FeF₂Cl. By a learned potential, the surface with 1 Cl on its Fe atom and 1 F fewer is metastable by about 0.3 eV. In r²SCAN+rVV10 the vacancy can heal by 0.5 eV. HSE06-D3(BJ) is less sure here.", "r²SCAN+rVV10": 4.69, "HSE06-D3(BJ)": 4.05, "rev-vdW-DF2": 3.62, "RPBE": 2.01, "ωB97M-V": 4.73}, {"member": "GaF₃(01-12) at its fivefold site", "note": "[Ga with 1 Cl] → [vacancy] + GaF₂Cl. By a learned potential, the surface with 1 Cl on its Ga atom and 1 F fewer is metastable by about 0.2 eV. In r²SCAN+rVV10 the vacancy can heal by 1.1 eV.", "r²SCAN+rVV10": 4.39, "HSE06-D3(BJ)": 3.86, "rev-vdW-DF2": 3.4, "RPBE": 1.72, "ωB97M-V": 4.2}, {"member": "GaF₃(01-12) at its sixfold site", "note": "[Ga with 1 Cl] → [vacancy] + GaF₂Cl. In r²SCAN+rVV10 the vacancy can heal by 1.0 eV.", "r²SCAN+rVV10": 4.46, "HSE06-D3(BJ)": 3.95, "rev-vdW-DF2": 3.46, "RPBE": 1.78, "ωB97M-V": 4.22}, {"member": "GaF₃(01-12) with one added GaF₃ unit", "note": "[Ga with 1 Cl] → [vacancy] + GaF₂Cl.", "r²SCAN+rVV10": 2.89, "HSE06-D3(BJ)": 2.43, "rev-vdW-DF2": 2.09, "RPBE": 0.88, "ωB97M-V": 2.73}, {"member": "HfF₄(-111)", "note": "[Hf with 1 Cl] → [vacancy] + HfF₃Cl. This slab ends otherwise than ZrF₄'s of the same face, with two terminal F on the site for one, so their difference isn't the element's.", "r²SCAN+rVV10": 2.92, "HSE06-D3(BJ)": 2.78, "rev-vdW-DF2": 2.31, "RPBE": 1.07, "ωB97M-V": 2.92}, {"member": "HfF₄(100)", "note": "[Hf with 1 Cl] → [vacancy] + HfF₃Cl.", "r²SCAN+rVV10": 3.59, "HSE06-D3(BJ)": 3.2, "rev-vdW-DF2": 2.65, "RPBE": 0.66, "ωB97M-V": 3.64}, {"member": "HfF₄(100) with one added HfF₄ unit", "note": "[Hf with 1 Cl] → [vacancy] + HfF₃Cl. It starts from a rebuilt surface, 0.09 eV below the prepared one in r²SCAN+rVV10, in which the Hf atom has 6 F as neighbours. HSE06-D3(BJ), rev-vdW-DF2 and above all RPBE put the prepared surface below the rebuilt one, which shifts their values wherever only one side is rebuilt.", "r²SCAN+rVV10": 2.16, "HSE06-D3(BJ)": 1.58, "ωB97M-V": 2.22}, {"member": "InF₃(01-12)", "note": "[In with 1 Cl] → [vacancy] + InF₂Cl.", "r²SCAN+rVV10": 4.52, "HSE06-D3(BJ)": 4.13, "rev-vdW-DF2": 3.57, "RPBE": 2.11, "ωB97M-V": 4.34}, {"member": "LaF₃(0001)", "note": "[La with 1 Cl] → [vacancy] + LaF₂Cl.", "r²SCAN+rVV10": 6.46, "HSE06-D3(BJ)": 6.11, "rev-vdW-DF2": 5.49, "RPBE": 3.03, "ωB97M-V": 6.71}, {"member": "LiF(100)", "note": "[Li with 1 Cl] → [vacancy] + LiCl.", "r²SCAN+rVV10": 3.49, "HSE06-D3(BJ)": 3.71, "rev-vdW-DF2": 3.15, "RPBE": 2.49, "ωB97M-V": 3.44}, {"member": "MgF₂(110)", "note": "No reliable value was found."}, {"member": "NiF₂(110)", "note": "No reliable value was found."}, {"member": "ScF₃(100) at its fivefold site", "note": "[Sc with 1 Cl] → [vacancy] + ScF₂Cl. In r²SCAN+rVV10 the vacancy can heal by 0.5 eV. Its own record lists a doubt.", "r²SCAN+rVV10": 5.1, "HSE06-D3(BJ)": 5.54, "rev-vdW-DF2": 4.81, "RPBE": 4.39, "ωB97M-V": 5.21}, {"member": "ScF₃(100) at its sixfold site", "note": "[Sc with 1 Cl] → [vacancy] + ScF₂Cl. Its own record lists a doubt.", "r²SCAN+rVV10": 4.63, "HSE06-D3(BJ)": 5.09, "rev-vdW-DF2": 4.37, "RPBE": 4.01, "ωB97M-V": 4.71}, {"member": "SnF₄(001)", "note": "[Sn with 1 Cl] → [vacancy] + SnF₃Cl.", "r²SCAN+rVV10": 4.44, "HSE06-D3(BJ)": 3.97, "rev-vdW-DF2": 3.19, "RPBE": 1.27, "ωB97M-V": 4.22}, {"member": "YF₃(010)", "note": "[Y with 1 Cl] → [vacancy] + YF₂Cl.", "r²SCAN+rVV10": 6.45, "HSE06-D3(BJ)": 5.91, "rev-vdW-DF2": 5.51, "RPBE": 3.26, "ωB97M-V": 6.57}, {"member": "YF₃(010) with one added YF₃ unit", "note": "[Y with 1 Cl] → [vacancy] + YF₂Cl.", "r²SCAN+rVV10": 3.46, "HSE06-D3(BJ)": 3.31, "rev-vdW-DF2": 2.96, "RPBE": 1.81, "ωB97M-V": 3.39}, {"member": "ZnF₂(101)", "note": "[Zn with 1 Cl] → [vacancy] + ZnFCl.", "r²SCAN+rVV10": 3.46, "HSE06-D3(BJ)": 3.25, "rev-vdW-DF2": 2.77, "RPBE": 1.67, "ωB97M-V": 3.31}, {"member": "ZnF₂(110)", "note": "[Zn with 1 Cl] → [vacancy] + ZnFCl. In r²SCAN+rVV10 the vacancy can heal by 0.7 eV.", "r²SCAN+rVV10": 3.61, "HSE06-D3(BJ)": 3.16, "rev-vdW-DF2": 2.76, "RPBE": 1.29, "ωB97M-V": 3.45}, {"member": "ZnF₂(110) with one added ZnF₂ unit", "note": "[Zn with 1 Cl] → [vacancy] + ZnFCl.", "r²SCAN+rVV10": 2.3, "HSE06-D3(BJ)": 1.95, "rev-vdW-DF2": 1.6, "ωB97M-V": 2.14}, {"member": "amorphous AlF₃", "note": "[Al with 1 Cl] → [vacancy] + AlF₂Cl. Its own record lists a doubt.", "r²SCAN+rVV10": 4.28, "HSE06-D3(BJ)": 3.85, "rev-vdW-DF2": 3.6, "RPBE": 2.3, "ωB97M-V": 4.11}, {"member": "amorphous AlOF", "note": "[Al with 1 Cl] → [vacancy] + AlF₂Cl. It starts from a rebuilt surface, 0.21 eV below the prepared one in r²SCAN+rVV10, in which the Al atom has 4 F and 2 O as neighbours. An O and an F have also traded sites about 5 Å from that atom, which gives 0.05 eV of that gain. With 1 Cl, 1 of the surface's own O has changed site. That state's energy includes this, on which the methods can differ much. Around the vacancy, 1 of the surface's own O has changed site. That state's energy includes this, on which the methods can differ much. In r²SCAN+rVV10 the vacancy can heal by 0.8 eV. Its own record lists a doubt.", "r²SCAN+rVV10": 5.5, "HSE06-D3(BJ)": 5.21, "rev-vdW-DF2": 4.5, "RPBE": 2.59, "ωB97M-V": 5.34}, {"member": "amorphous Al₂O₃ with 7.2 F per nm²", "note": "[Al with 1 Cl] → [vacancy] + AlF₂Cl. The whole face can rebuild to a lower form. Its own record lists a doubt.", "r²SCAN+rVV10": 3.3, "HSE06-D3(BJ)": 3.24, "rev-vdW-DF2": 2.75, "RPBE": 1.66, "ωB97M-V": 3.16}, {"member": "amorphous GaF₃", "note": "[Ga with 1 Cl] → [vacancy] + GaF₂Cl. In r²SCAN+rVV10 the vacancy can heal by 0.1 eV. Its own record lists a doubt.", "r²SCAN+rVV10": 3.04, "HSE06-D3(BJ)": 2.76, "rev-vdW-DF2": 2.43, "RPBE": 1.62, "ωB97M-V": 2.96}, {"member": "amorphous HfF₄", "note": "[Hf with 1 Cl] → [vacancy] + HfF₃Cl. Its own record lists a doubt.", "r²SCAN+rVV10": 2.99, "HSE06-D3(BJ)": 2.75, "rev-vdW-DF2": 2.22, "ωB97M-V": 3.06}, {"member": "amorphous HfOF₂", "note": "[Hf with 1 Cl] → [vacancy] + HfF₃Cl. It starts from a rebuilt surface, 0.24 eV below the prepared one in r²SCAN+rVV10, in which the Hf atom has moved 2.1 Å and has 6 F and 1 O as neighbours. Its own record lists a doubt.", "r²SCAN+rVV10": 3.12, "HSE06-D3(BJ)": 2.62, "rev-vdW-DF2": 2.2, "ωB97M-V": 3.23}, {"member": "amorphous HfO₂ with 6.7 F per nm²", "note": "[Hf with 1 Cl] → [vacancy] + HfF₃Cl. It starts from a rebuilt surface, 0.21 eV below the prepared one in r²SCAN+rVV10, in which the Hf atom has 5 F and 1 O as neighbours. An O and an F beside that atom have traded sites. Around the vacancy, 1 of the surface's own O has changed site. That state's energy includes this, on which the methods can differ much. The whole face can rebuild to a lower form. Its own record lists a doubt.", "r²SCAN+rVV10": 4.51, "HSE06-D3(BJ)": 4.35, "rev-vdW-DF2": 3.66, "RPBE": 1.91, "ωB97M-V": 4.66}, {"member": "amorphous ZrF₄", "note": "[Zr with 1 Cl] → [vacancy] + ZrF₃Cl. Its own record lists a doubt.", "r²SCAN+rVV10": 2.91, "HSE06-D3(BJ)": 2.7, "rev-vdW-DF2": 2.34, "ωB97M-V": 2.91}, {"member": "fluorinated MgO(111), with 13.1 F per nm²", "note": "[Mg with 1 Cl] → [vacancy] + MgFCl. Its own record lists a doubt.", "r²SCAN+rVV10": 6.22, "HSE06-D3(BJ)": 6.35, "rev-vdW-DF2": 5.4, "RPBE": 4.0, "ωB97M-V": 6.09}, {"member": "fluorinated anatase TiO₂(101), with 10.3 F per nm²", "note": "[Ti with 1 Cl] → [vacancy] + TiF₃Cl. Around the vacancy, 1 of the surface's own O has changed site. That state's energy includes this, on which the methods can differ much.", "r²SCAN+rVV10": 3.52, "HSE06-D3(BJ)": 3.63, "rev-vdW-DF2": 2.84, "RPBE": 1.06, "ωB97M-V": 3.5}, {"member": "fluorinated bixbyite In₂O₃(111), with 3.4 F per nm²", "note": "[In with 1 Cl] → [vacancy] + InF₂Cl.", "r²SCAN+rVV10": 6.39, "HSE06-D3(BJ)": 6.02, "rev-vdW-DF2": 5.28, "RPBE": 3.46, "ωB97M-V": 6.43}, {"member": "fluorinated bixbyite Y₂O₃(111), with 3.1 F per nm²", "note": "[Y with 1 Cl] → [vacancy] + YF₂Cl.", "r²SCAN+rVV10": 8.57, "HSE06-D3(BJ)": 8.43, "rev-vdW-DF2": 7.69, "RPBE": 5.71, "ωB97M-V": 8.86}, {"member": "fluorinated monoclinic HfO₂(-111), with 18.3 F per nm²", "note": "[Hf with 1 Cl] → [vacancy] + HfF₃Cl. It starts from a rebuilt surface, 1.19 eV below the prepared one in r²SCAN+rVV10, in which the Hf atom has already come out onto the surface, 6.3 Å from its site, and has 6 F as neighbours. An O and an F have also traded sites 8 Å from that atom, which gives 0.2 eV of that gain. The whole face can rebuild to a lower form. Its own record lists a doubt.", "r²SCAN+rVV10": 2.74, "HSE06-D3(BJ)": 2.58, "rev-vdW-DF2": 2.15, "ωB97M-V": 2.84}, {"member": "fluorinated monoclinic ZrO₂(-111), with 18.0 F per nm²", "note": "[Zr with 1 Cl] → [vacancy] + ZrF₃Cl. It starts from a rebuilt surface, 0.85 eV below the prepared one in r²SCAN+rVV10, in which the Zr atom has already come out onto the surface, 6.4 Å from its site, and has 6 F as neighbours. An O and an F have also traded sites 8 Å from that atom, which gives 0.2 eV of that gain. The whole face can rebuild to a lower form. Its own record lists a doubt.", "r²SCAN+rVV10": 2.63, "HSE06-D3(BJ)": 2.46, "rev-vdW-DF2": 2.06, "ωB97M-V": 2.69}, {"member": "fluorinated rutile SnO₂(110), with 9.3 F per nm²", "note": "[Sn with 1 Cl] → [vacancy] + SnF₃Cl. Its own record lists a doubt.", "r²SCAN+rVV10": 5.76, "HSE06-D3(BJ)": 5.62, "rev-vdW-DF2": 4.53, "RPBE": 2.36, "ωB97M-V": 5.84}, {"member": "fluorinated wurtzite ZnO(10-10), with 11.9 F per nm²", "note": "[Zn with 1 Cl] → [vacancy] + ZnFCl. Around the vacancy, 1 of the surface's own O has changed site. That state's energy includes this, on which the methods can differ much. The whole face can rebuild to a lower form.", "r²SCAN+rVV10": 2.68, "HSE06-D3(BJ)": 2.56, "rev-vdW-DF2": 2.15, "RPBE": 1.15, "ωB97M-V": 2.56}, {"member": "fluorinated α-Al₂O₃(0001), with 10.2 F per nm²", "note": "[Al with 1 Cl] → [vacancy] + AlF₂Cl. It starts from a rebuilt surface, 0.97 eV below the prepared one in r²SCAN+rVV10, in which the Al atom has moved 5.5 Å and has 3 F and 3 O as neighbours. Its own record lists a doubt.", "r²SCAN+rVV10": 4.44, "HSE06-D3(BJ)": 4.38, "rev-vdW-DF2": 3.93, "RPBE": 2.89, "ωB97M-V": 4.29}, {"member": "fluorinated α-Al₂O₃(0001), with 15.3 F per nm²", "note": "[Al with 1 Cl] → [vacancy] + AlF₂Cl. Its own record lists a doubt.", "r²SCAN+rVV10": 3.92, "HSE06-D3(BJ)": 3.81, "rev-vdW-DF2": 3.14, "RPBE": 1.35, "ωB97M-V": 3.81}, {"member": "fluorinated β-Ga₂O₃(010), with 11.6 F per nm²", "note": "[Ga with 1 Cl] → [vacancy] + GaF₂Cl. In r²SCAN+rVV10 the vacancy can heal by 1.2 eV. The whole face can rebuild to a lower form.", "r²SCAN+rVV10": 4.94, "HSE06-D3(BJ)": 4.41, "rev-vdW-DF2": 3.97, "RPBE": 2.03, "ωB97M-V": 4.86}, {"member": "α-AlF₃(01-12) at its fivefold site", "note": "[Al with 1 Cl] → [vacancy] + AlF₂Cl. By a learned potential, the surface with 1 Cl on its Al atom and 1 F fewer is metastable by about 0.7 eV. In r²SCAN+rVV10 the vacancy can heal by 0.7 eV.", "r²SCAN+rVV10": 4.91, "HSE06-D3(BJ)": 4.49, "rev-vdW-DF2": 4.03, "RPBE": 2.28, "ωB97M-V": 4.71}, {"member": "α-AlF₃(01-12) at its sixfold site", "note": "[Al with 1 Cl] → [vacancy] + AlF₂Cl. In r²SCAN+rVV10 the vacancy can heal by 0.8 eV.", "r²SCAN+rVV10": 5.62, "HSE06-D3(BJ)": 5.21, "rev-vdW-DF2": 4.7, "RPBE": 3.1, "ωB97M-V": 5.42}, {"member": "α-AlF₃(01-12) with one added AlF₃ unit", "note": "[Al with 1 Cl] → [vacancy] + AlF₂Cl.", "r²SCAN+rVV10": 3.41, "HSE06-D3(BJ)": 3.12, "rev-vdW-DF2": 2.77, "RPBE": 1.71, "ωB97M-V": 3.24}, {"member": "α-AlF₃(11-20)", "note": "[Al with 1 Cl] → [vacancy] + AlF₂Cl. In r²SCAN+rVV10 the vacancy can heal by 0.9 eV.", "r²SCAN+rVV10": 4.22, "HSE06-D3(BJ)": 3.88, "rev-vdW-DF2": 3.48, "RPBE": 2.06, "ωB97M-V": 4.03}, {"member": "β-PbF₂(111)", "note": "[Pb with 1 Cl] → [vacancy] + PbFCl. With 1 Cl, 1 of the surface's own F has gone to a new site, and that state's energy includes this, on which the methods can differ much. With a first anionic ligand this site rebuilds locally, which in three cases gained only 0.1 to 0.2 eV in r²SCAN+rVV10. The other methods probably differ mostly over that, and not over the exchange. The vacancy rebuilds likewise. The whole face can rebuild to a lower form. Its own record lists a doubt.", "r²SCAN+rVV10": 2.9, "HSE06-D3(BJ)": 2.98, "rev-vdW-DF2": 2.85, "RPBE": 1.8, "ωB97M-V": 2.92}, {"member": "β-ZrF₄(-111)", "note": "[Zr with 1 Cl] → [vacancy] + ZrF₃Cl.", "r²SCAN+rVV10": 2.67, "HSE06-D3(BJ)": 2.37, "rev-vdW-DF2": 1.96, "RPBE": 0.4, "ωB97M-V": 2.66}, {"member": "β-ZrF₄(100)", "note": "[Zr with 1 Cl] → [vacancy] + ZrF₃Cl.", "r²SCAN+rVV10": 3.39, "HSE06-D3(BJ)": 3.07, "rev-vdW-DF2": 2.52, "RPBE": 0.5, "ωB97M-V": 3.43}, {"member": "β-ZrF₄(100) with one added ZrF₄ unit", "note": "[Zr with 1 Cl] → [vacancy] + ZrF₃Cl. It starts from a rebuilt surface, 0.06 eV below the prepared one in r²SCAN+rVV10, in which the Zr atom has 6 F as neighbours. HSE06-D3(BJ), rev-vdW-DF2 and above all RPBE put the prepared surface below the rebuilt one, which shifts their values wherever only one side is rebuilt.", "r²SCAN+rVV10": 2.04, "HSE06-D3(BJ)": 1.5, "rev-vdW-DF2": 1.16, "ωB97M-V": 2.05}]}, {"quantity": "the energy of the whole removal from this site, in eV", "methods_and_checks": ["A model of a step in thermal atomic layer etching. Materials and reagents are varied systematically, so this pair needn't be a known or workable etch. Each value is the energy of its equation's right side less the left, so a large positive one is a very unfavourable step. What isn't in square brackets is a gas. Each gas is the one written molecule, though some would condense or form dimers, as those of Al and Ga do strongly. Plane-wave PAW DFT, with no zero-point terms. Learned potentials proposed the structures, r²SCAN+rVV10 converged them, and any other method is a single point on those. RPBE has no dispersion term, so can put a state that dispersion binds, as it does a large adsorbed molecule, far too high. This sort missed our check against the temperatures at which chlorosilanes and TiCl₄ begin to etch fluoride powders, which tests only an order. Over 17 cases, the energy of an atom's whole removal from one flat face in r²SCAN+rVV10 put 28 of 38 like pairs (74%) in the measured order, where the mark was 75% and chance gives 50%. Those cases rest on seven slabs, and no other ligand or sort of surface was tested. With two or more ligands on the atom, one search alone can miss a far lower form. "], "members": [{"member": "BaF₂(111)", "note": "[surface] + HCl → [vacancy] + BaFCl + HF.", "r²SCAN+rVV10": 5.7, "HSE06-D3(BJ)": 5.52, "rev-vdW-DF2": 5.3, "RPBE": 4.08, "ωB97M-V": 5.87}, {"member": "CaF₂(111)", "note": "[surface] + HCl → [vacancy] + CaFCl + HF.", "r²SCAN+rVV10": 6.29, "HSE06-D3(BJ)": 6.13, "rev-vdW-DF2": 5.75, "RPBE": 4.55, "ωB97M-V": 6.36}, {"member": "CdF₂(111)", "note": "[surface] + HCl → [vacancy] + CdFCl + HF.", "r²SCAN+rVV10": 3.94, "HSE06-D3(BJ)": 3.29, "rev-vdW-DF2": 2.99, "RPBE": 1.64, "ωB97M-V": 3.84}, {"member": "CoF₂(110)", "note": "[surface] + HCl → [vacancy] + CoFCl + HF. In r²SCAN+rVV10 the vacancy can heal by 0.5 eV. HSE06-D3(BJ), RPBE and rev-vdW-DF2 are less sure here.", "r²SCAN+rVV10": 3.97, "HSE06-D3(BJ)": 3.67, "rev-vdW-DF2": 2.81, "RPBE": 1.49}, {"member": "CrF₃(01-12) at its fivefold site", "note": "[surface] + HCl → [vacancy] + CrF₂Cl + HF. In r²SCAN+rVV10 the vacancy can heal by 1.5 eV. HSE06-D3(BJ) and rev-vdW-DF2 are less sure here. Its own record lists a doubt. ", "r²SCAN+rVV10": 6.09, "HSE06-D3(BJ)": 5.64, "rev-vdW-DF2": 4.64, "RPBE": 2.97}, {"member": "FeF₃(01-12) at its fivefold site", "note": "[surface] + HCl → [vacancy] + FeF₂Cl + HF. In r²SCAN+rVV10 the vacancy can heal by 0.5 eV. HSE06-D3(BJ) is less sure here.", "r²SCAN+rVV10": 4.6, "HSE06-D3(BJ)": 4.06, "rev-vdW-DF2": 3.58, "RPBE": 2.24, "ωB97M-V": 4.64}, {"member": "GaF₃(01-12) at its fivefold site", "note": "[surface] + HCl → [vacancy] + GaF₂Cl + HF. In r²SCAN+rVV10 the vacancy can heal by 1.1 eV.", "r²SCAN+rVV10": 4.34, "HSE06-D3(BJ)": 3.76, "rev-vdW-DF2": 3.33, "RPBE": 1.89, "ωB97M-V": 4.12}, {"member": "GaF₃(01-12) at its sixfold site", "note": "[surface] + HCl → [vacancy] + GaF₂Cl + HF. In r²SCAN+rVV10 the vacancy can heal by 1.0 eV.", "r²SCAN+rVV10": 4.25, "HSE06-D3(BJ)": 3.64, "rev-vdW-DF2": 3.22, "RPBE": 1.66, "ωB97M-V": 3.96}, {"member": "GaF₃(01-12) with one added GaF₃ unit", "note": "[surface] + HCl → [vacancy] + GaF₂Cl + HF.", "r²SCAN+rVV10": 2.58, "HSE06-D3(BJ)": 2.01, "rev-vdW-DF2": 1.75, "RPBE": 0.55, "ωB97M-V": 2.37}, {"member": "HfF₄(-111)", "note": "[surface] + HCl → [vacancy] + HfF₃Cl + HF. This slab ends otherwise than ZrF₄'s of the same face, with two terminal F on the site for one, so their difference isn't the element's.", "r²SCAN+rVV10": 3.14, "HSE06-D3(BJ)": 2.92, "rev-vdW-DF2": 2.55, "RPBE": 1.37, "ωB97M-V": 3.13}, {"member": "HfF₄(100)", "note": "[surface] + HCl → [vacancy] + HfF₃Cl + HF.", "r²SCAN+rVV10": 3.83, "HSE06-D3(BJ)": 3.35, "rev-vdW-DF2": 2.9, "RPBE": 1.01, "ωB97M-V": 3.86}, {"member": "HfF₄(100) with one added HfF₄ unit", "note": "[surface] + HCl → [vacancy] + HfF₃Cl + HF. It starts from a rebuilt surface, 0.09 eV below the prepared one in r²SCAN+rVV10, in which the Hf atom has 6 F as neighbours. HSE06-D3(BJ), rev-vdW-DF2 and above all RPBE put the prepared surface below the rebuilt one, which shifts their values wherever only one side is rebuilt.", "r²SCAN+rVV10": 2.39, "HSE06-D3(BJ)": 1.73, "rev-vdW-DF2": 1.47, "ωB97M-V": 2.44}, {"member": "InF₃(01-12)", "note": "[surface] + HCl → [vacancy] + InF₂Cl + HF.", "r²SCAN+rVV10": 4.21, "HSE06-D3(BJ)": 3.68, "rev-vdW-DF2": 3.22, "RPBE": 1.9, "ωB97M-V": 4.0}, {"member": "LaF₃(0001)", "note": "[surface] + HCl → [vacancy] + LaF₂Cl + HF.", "r²SCAN+rVV10": 6.3, "HSE06-D3(BJ)": 5.81, "rev-vdW-DF2": 5.39, "RPBE": 3.1, "ωB97M-V": 6.49}, {"member": "LiF(100)", "note": "[surface] + HCl → [vacancy] + LiCl + HF.", "r²SCAN+rVV10": 3.79, "HSE06-D3(BJ)": 3.81, "rev-vdW-DF2": 3.51, "RPBE": 2.94, "ωB97M-V": 3.69}, {"member": "MgF₂(110)", "note": "[surface] + HCl → [vacancy] + MgFCl + HF. In r²SCAN+rVV10 the vacancy can heal by 1.0 eV.", "r²SCAN+rVV10": 6.0, "HSE06-D3(BJ)": 5.69, "rev-vdW-DF2": 5.28, "RPBE": 4.19, "ωB97M-V": 5.74}, {"member": "NiF₂(110)", "note": "[surface] + HCl → [vacancy] + NiFCl + HF. In r²SCAN+rVV10 the vacancy can heal by 0.9 eV. HSE06-D3(BJ) and rev-vdW-DF2 are less sure here.", "r²SCAN+rVV10": 4.94, "HSE06-D3(BJ)": 4.47, "rev-vdW-DF2": 3.42, "RPBE": 2.09, "ωB97M-V": 4.94}, {"member": "ScF₃(100) at its fivefold site", "note": "[surface] + HCl → [vacancy] + ScF₂Cl + HF. In r²SCAN+rVV10 the vacancy can heal by 0.5 eV. Its own record lists a doubt.", "r²SCAN+rVV10": 5.14, "HSE06-D3(BJ)": 5.58, "rev-vdW-DF2": 4.94, "RPBE": 4.71, "ωB97M-V": 5.19}, {"member": "ScF₃(100) at its sixfold site", "note": "[surface] + HCl → [vacancy] + ScF₂Cl + HF. Its own record lists a doubt.", "r²SCAN+rVV10": 4.67, "HSE06-D3(BJ)": 5.13, "rev-vdW-DF2": 4.5, "RPBE": 4.33, "ωB97M-V": 4.69}, {"member": "SnF₄(001)", "note": "[surface] + HCl → [vacancy] + SnF₃Cl + HF.", "r²SCAN+rVV10": 4.15, "HSE06-D3(BJ)": 3.55, "rev-vdW-DF2": 2.86, "RPBE": 1.08, "ωB97M-V": 3.85}, {"member": "YF₃(010)", "note": "[surface] + HCl → [vacancy] + YF₂Cl + HF.", "r²SCAN+rVV10": 6.56, "HSE06-D3(BJ)": 5.91, "rev-vdW-DF2": 5.67, "RPBE": 3.56, "ωB97M-V": 6.65}, {"member": "YF₃(010) with one added YF₃ unit", "note": "[surface] + HCl → [vacancy] + YF₂Cl + HF.", "r²SCAN+rVV10": 3.49, "HSE06-D3(BJ)": 3.27, "rev-vdW-DF2": 3.07, "RPBE": 1.96, "ωB97M-V": 3.41}, {"member": "ZnF₂(101)", "note": "[surface] + HCl → [vacancy] + ZnFCl + HF.", "r²SCAN+rVV10": 3.05, "HSE06-D3(BJ)": 2.75, "rev-vdW-DF2": 2.38, "RPBE": 1.43, "ωB97M-V": 2.92}, {"member": "ZnF₂(110)", "note": "[surface] + HCl → [vacancy] + ZnFCl + HF. In r²SCAN+rVV10 the vacancy can heal by 0.7 eV.", "r²SCAN+rVV10": 3.36, "HSE06-D3(BJ)": 2.86, "rev-vdW-DF2": 2.48, "RPBE": 1.2, "ωB97M-V": 3.17}, {"member": "ZnF₂(110) with one added ZnF₂ unit", "note": "[surface] + HCl → [vacancy] + ZnFCl + HF.", "r²SCAN+rVV10": 1.89, "HSE06-D3(BJ)": 1.42, "rev-vdW-DF2": 1.17, "RPBE": 0.1, "ωB97M-V": 1.72}, {"member": "amorphous AlF₃", "note": "[surface] + HCl → [vacancy] + AlF₂Cl + HF. Its own record lists a doubt.", "r²SCAN+rVV10": 4.6, "HSE06-D3(BJ)": 4.08, "rev-vdW-DF2": 3.92, "RPBE": 2.62, "ωB97M-V": 4.41}, {"member": "amorphous AlOF", "note": "[surface] + HCl → [vacancy] + AlF₂Cl + HF. It starts from a rebuilt surface, 0.21 eV below the prepared one in r²SCAN+rVV10, in which the Al atom has 4 F and 2 O as neighbours. An O and an F have also traded sites about 5 Å from that atom, which gives 0.05 eV of that gain. Around the vacancy, 1 of the surface's own O has changed site. That state's energy includes this, on which the methods can differ much. In r²SCAN+rVV10 the vacancy can heal by 0.8 eV. Its own record lists a doubt.", "r²SCAN+rVV10": 5.78, "HSE06-D3(BJ)": 5.39, "rev-vdW-DF2": 4.82, "RPBE": 2.99, "ωB97M-V": 5.62}, {"member": "amorphous Al₂O₃ with 7.2 F per nm²", "note": "[surface] + HCl → [vacancy] + AlF₂Cl + HF. The whole face can rebuild to a lower form. Its own record lists a doubt.", "r²SCAN+rVV10": 3.54, "HSE06-D3(BJ)": 3.37, "rev-vdW-DF2": 3.0, "RPBE": 1.95, "ωB97M-V": 3.37}, {"member": "amorphous GaF₃", "note": "[surface] + HCl → [vacancy] + GaF₂Cl + HF. In r²SCAN+rVV10 the vacancy can heal by 0.1 eV. Its own record lists a doubt.", "r²SCAN+rVV10": 2.69, "HSE06-D3(BJ)": 2.31, "rev-vdW-DF2": 2.05, "RPBE": 1.29, "ωB97M-V": 2.55}, {"member": "amorphous HfF₄", "note": "[surface] + HCl → [vacancy] + HfF₃Cl + HF. Its own record lists a doubt.", "r²SCAN+rVV10": 3.18, "HSE06-D3(BJ)": 2.85, "rev-vdW-DF2": 2.43, "ωB97M-V": 3.23}, {"member": "amorphous HfOF₂", "note": "[surface] + HCl → [vacancy] + HfF₃Cl + HF. It starts from a rebuilt surface, 0.24 eV below the prepared one in r²SCAN+rVV10, in which the Hf atom has moved 2.1 Å and has 6 F and 1 O as neighbours. Its own record lists a doubt.", "r²SCAN+rVV10": 3.37, "HSE06-D3(BJ)": 2.77, "rev-vdW-DF2": 2.46, "ωB97M-V": 3.46}, {"member": "amorphous HfO₂ with 6.7 F per nm²", "note": "[surface] + HCl → [vacancy] + HfF₃Cl + HF. It starts from a rebuilt surface, 0.21 eV below the prepared one in r²SCAN+rVV10, in which the Hf atom has 5 F and 1 O as neighbours. An O and an F beside that atom have traded sites. Around the vacancy, 1 of the surface's own O has changed site. That state's energy includes this, on which the methods can differ much. The whole face can rebuild to a lower form. Its own record lists a doubt.", "r²SCAN+rVV10": 4.71, "HSE06-D3(BJ)": 4.39, "rev-vdW-DF2": 3.84, "RPBE": 2.18, "ωB97M-V": 4.84}, {"member": "amorphous ZrF₄", "note": "[surface] + HCl → [vacancy] + ZrF₃Cl + HF. Its own record lists a doubt.", "r²SCAN+rVV10": 3.17, "HSE06-D3(BJ)": 2.88, "rev-vdW-DF2": 2.62, "ωB97M-V": 3.19}, {"member": "fluorinated MgO(111), with 13.1 F per nm²", "note": "[surface] + HCl → [vacancy] + MgFCl + HF. Its own record lists a doubt.", "r²SCAN+rVV10": 6.94, "HSE06-D3(BJ)": 6.86, "rev-vdW-DF2": 6.15, "RPBE": 4.92, "ωB97M-V": 6.75}, {"member": "fluorinated anatase TiO₂(101), with 10.3 F per nm²", "note": "[surface] + HCl → [vacancy] + TiF₃Cl + HF. Around the vacancy, 1 of the surface's own O has changed site. That state's energy includes this, on which the methods can differ much.", "r²SCAN+rVV10": 3.73, "HSE06-D3(BJ)": 3.72, "rev-vdW-DF2": 3.02, "RPBE": 1.37, "ωB97M-V": 3.74}, {"member": "fluorinated bixbyite In₂O₃(111), with 3.4 F per nm²", "note": "[surface] + HCl → [vacancy] + InF₂Cl + HF.", "r²SCAN+rVV10": 6.0, "HSE06-D3(BJ)": 5.44, "rev-vdW-DF2": 4.92, "RPBE": 3.28, "ωB97M-V": 6.01}, {"member": "fluorinated bixbyite Y₂O₃(111), with 3.1 F per nm²", "note": "[surface] + HCl → [vacancy] + YF₂Cl + HF.", "r²SCAN+rVV10": 8.56, "HSE06-D3(BJ)": 8.25, "rev-vdW-DF2": 7.74, "RPBE": 5.89, "ωB97M-V": 8.84}, {"member": "fluorinated monoclinic HfO₂(-111), with 18.3 F per nm²", "note": "[surface] + HCl → [vacancy] + HfF₃Cl + HF. It starts from a rebuilt surface, 1.19 eV below the prepared one in r²SCAN+rVV10, in which the Hf atom has already come out onto the surface, 6.3 Å from its site, and has 6 F as neighbours. An O and an F have also traded sites 8 Å from that atom, which gives 0.2 eV of that gain. The whole face can rebuild to a lower form. Its own record lists a doubt.", "r²SCAN+rVV10": 2.96, "HSE06-D3(BJ)": 2.71, "rev-vdW-DF2": 2.4, "ωB97M-V": 3.04}, {"member": "fluorinated monoclinic ZrO₂(-111), with 18.0 F per nm²", "note": "[surface] + HCl → [vacancy] + ZrF₃Cl + HF. It starts from a rebuilt surface, 0.85 eV below the prepared one in r²SCAN+rVV10, in which the Zr atom has already come out onto the surface, 6.4 Å from its site, and has 6 F as neighbours. An O and an F have also traded sites 8 Å from that atom, which gives 0.2 eV of that gain. The whole face can rebuild to a lower form. Its own record lists a doubt.", "r²SCAN+rVV10": 2.85, "HSE06-D3(BJ)": 2.61, "rev-vdW-DF2": 2.33, "RPBE": 1.12, "ωB97M-V": 2.92}, {"member": "fluorinated rutile SnO₂(110), with 9.3 F per nm²", "note": "[surface] + HCl → [vacancy] + SnF₃Cl + HF. Its own record lists a doubt.", "r²SCAN+rVV10": 5.54, "HSE06-D3(BJ)": 5.24, "rev-vdW-DF2": 4.28, "RPBE": 2.28, "ωB97M-V": 5.54}, {"member": "fluorinated wurtzite ZnO(10-10), with 11.9 F per nm²", "note": "[surface] + HCl → [vacancy] + ZnFCl + HF. Around the vacancy, 1 of the surface's own O has changed site. That state's energy includes this, on which the methods can differ much. The whole face can rebuild to a lower form.", "r²SCAN+rVV10": 2.1, "HSE06-D3(BJ)": 1.86, "rev-vdW-DF2": 1.6, "RPBE": 0.78, "ωB97M-V": 1.99}, {"member": "fluorinated α-Al₂O₃(0001), with 10.2 F per nm²", "note": "[surface] + HCl → [vacancy] + AlF₂Cl + HF. It starts from a rebuilt surface, 0.97 eV below the prepared one in r²SCAN+rVV10, in which the Al atom has moved 5.5 Å and has 3 F and 3 O as neighbours. Its own record lists a doubt.", "r²SCAN+rVV10": 4.67, "HSE06-D3(BJ)": 4.44, "rev-vdW-DF2": 4.12, "RPBE": 3.06, "ωB97M-V": 4.51}, {"member": "fluorinated α-Al₂O₃(0001), with 15.3 F per nm²", "note": "[surface] + HCl → [vacancy] + AlF₂Cl + HF. Its own record lists a doubt.", "r²SCAN+rVV10": 5.07, "HSE06-D3(BJ)": 4.76, "rev-vdW-DF2": 4.24, "RPBE": 2.64, "ωB97M-V": 4.88}, {"member": "fluorinated β-Ga₂O₃(010), with 11.6 F per nm²", "note": "[surface] + HCl → [vacancy] + GaF₂Cl + HF. In r²SCAN+rVV10 the vacancy can heal by 1.2 eV. The whole face can rebuild to a lower form.", "r²SCAN+rVV10": 4.55, "HSE06-D3(BJ)": 3.88, "rev-vdW-DF2": 3.58, "RPBE": 1.81, "ωB97M-V": 4.48}, {"member": "α-AlF₃(01-12) at its fivefold site", "note": "[surface] + HCl → [vacancy] + AlF₂Cl + HF. In r²SCAN+rVV10 the vacancy can heal by 0.7 eV.", "r²SCAN+rVV10": 5.91, "HSE06-D3(BJ)": 5.39, "rev-vdW-DF2": 4.99, "RPBE": 3.43, "ωB97M-V": 5.67}, {"member": "α-AlF₃(01-12) at its sixfold site", "note": "[surface] + HCl → [vacancy] + AlF₂Cl + HF. In r²SCAN+rVV10 the vacancy can heal by 0.8 eV.", "r²SCAN+rVV10": 5.97, "HSE06-D3(BJ)": 5.46, "rev-vdW-DF2": 5.05, "RPBE": 3.51, "ωB97M-V": 5.73}, {"member": "α-AlF₃(01-12) with one added AlF₃ unit", "note": "[surface] + HCl → [vacancy] + AlF₂Cl + HF.", "r²SCAN+rVV10": 3.73, "HSE06-D3(BJ)": 3.35, "rev-vdW-DF2": 3.09, "RPBE": 2.01, "ωB97M-V": 3.53}, {"member": "α-AlF₃(11-20)", "note": "[surface] + HCl → [vacancy] + AlF₂Cl + HF. In r²SCAN+rVV10 the vacancy can heal by 0.9 eV.", "r²SCAN+rVV10": 4.49, "HSE06-D3(BJ)": 4.06, "rev-vdW-DF2": 3.76, "RPBE": 2.43, "ωB97M-V": 4.27}, {"member": "β-PbF₂(111)", "note": "[surface] + HCl → [vacancy] + PbFCl + HF. With a first anionic ligand this site rebuilds locally, which in three cases gained only 0.1 to 0.2 eV in r²SCAN+rVV10. The other methods probably differ mostly over that, and not over the exchange. The vacancy rebuilds likewise. The whole face can rebuild to a lower form. Its own record lists a doubt.", "r²SCAN+rVV10": 2.45, "HSE06-D3(BJ)": 2.73, "rev-vdW-DF2": 2.95, "RPBE": 2.57, "ωB97M-V": 2.5}, {"member": "β-ZrF₄(-111)", "note": "[surface] + HCl → [vacancy] + ZrF₃Cl + HF.", "r²SCAN+rVV10": 2.94, "HSE06-D3(BJ)": 2.56, "rev-vdW-DF2": 2.25, "RPBE": 0.76, "ωB97M-V": 2.96}, {"member": "β-ZrF₄(100)", "note": "[surface] + HCl → [vacancy] + ZrF₃Cl + HF.", "r²SCAN+rVV10": 3.64, "HSE06-D3(BJ)": 3.24, "rev-vdW-DF2": 2.79, "RPBE": 0.88, "ωB97M-V": 3.71}, {"member": "β-ZrF₄(100) with one added ZrF₄ unit", "note": "[surface] + HCl → [vacancy] + ZrF₃Cl + HF. It starts from a rebuilt surface, 0.06 eV below the prepared one in r²SCAN+rVV10, in which the Zr atom has 6 F as neighbours. HSE06-D3(BJ), rev-vdW-DF2 and above all RPBE put the prepared surface below the rebuilt one, which shifts their values wherever only one side is rebuilt.", "r²SCAN+rVV10": 2.29, "HSE06-D3(BJ)": 1.68, "rev-vdW-DF2": 1.44, "ωB97M-V": 2.33}]}, {"quantity": "the energy of the whole removal from the bulk crystal, in eV", "methods_and_checks": ["A model of a step in thermal atomic layer etching. Materials and reagents are varied systematically, so this pair needn't be a known or workable etch. Each value is the energy of its equation's right side less the left, so a large positive one is a very unfavourable step. What isn't in square brackets is a gas. Each gas is the one written molecule, though some would condense or form dimers, as those of Al and Ga do strongly. Plane-wave PAW DFT, with no zero-point terms. Learned potentials proposed the structures, r²SCAN+rVV10 converged them, and any other method is a single point on those. RPBE has no dispersion term, so can put a state that dispersion binds, as it does a large adsorbed molecule, far too high. This sort missed our check against the temperatures at which chlorosilanes and TiCl₄ begin to etch fluoride powders, which tests only an order. Over 17 cases, the energy of an atom's whole removal from one flat face in r²SCAN+rVV10 put 28 of 38 like pairs (74%) in the measured order, where the mark was 75% and chance gives 50%. Those cases rest on seven slabs, and no other ligand or sort of surface was tested. With two or more ligands on the atom, one search alone can miss a far lower form. "], "members": [{"member": "BaF₂(111)", "note": "[Ba's share of the crystal] + HCl → BaFCl + HF. It doesn't depend on the face.", "r²SCAN+rVV10": 3.76, "HSE06-D3(BJ)": 3.67, "rev-vdW-DF2": 3.49, "RPBE": 2.57, "ωB97M-V": 3.82}, {"member": "CaF₂(111)", "note": "[Ca's share of the crystal] + HCl → CaFCl + HF. It doesn't depend on the face.", "r²SCAN+rVV10": 4.35, "HSE06-D3(BJ)": 4.24, "rev-vdW-DF2": 3.96, "RPBE": 2.99, "ωB97M-V": 4.3}, {"member": "CdF₂(111)", "note": "[Cd's share of the crystal] + HCl → CdFCl + HF. It doesn't depend on the face.", "r²SCAN+rVV10": 2.47, "HSE06-D3(BJ)": 2.02, "rev-vdW-DF2": 1.74, "RPBE": 0.73, "ωB97M-V": 2.33}, {"member": "CoF₂(110)", "note": "[Co's share of the crystal] + HCl → CoFCl + HF. It doesn't depend on the face.", "r²SCAN+rVV10": 2.72, "HSE06-D3(BJ)": 2.53, "rev-vdW-DF2": 1.94}, {"member": "CrF₃(01-12) at its fivefold site", "note": "[Cr's share of the crystal] + HCl → CrF₂Cl + HF. It doesn't depend on the face. Its own record lists a doubt.", "r²SCAN+rVV10": 3.6, "HSE06-D3(BJ)": 3.14, "rev-vdW-DF2": 2.54, "RPBE": 1.45, "ωB97M-V": 3.55}, {"member": "FeF₃(01-12) at its fivefold site", "note": "[Fe's share of the crystal] + HCl → FeF₂Cl + HF. It doesn't depend on the face.", "r²SCAN+rVV10": 2.66, "HSE06-D3(BJ)": 2.28, "rev-vdW-DF2": 1.93, "RPBE": 0.95, "ωB97M-V": 2.7}, {"member": "GaF₃(01-12) at its fivefold site", "note": "[Ga's share of the crystal] + HCl → GaF₂Cl + HF. It doesn't depend on the face.", "r²SCAN+rVV10": 2.51, "HSE06-D3(BJ)": 2.06, "rev-vdW-DF2": 1.81, "RPBE": 0.74, "ωB97M-V": 2.32}, {"member": "GaF₃(01-12) at its sixfold site", "note": "[Ga's share of the crystal] + HCl → GaF₂Cl + HF. It doesn't depend on the face.", "r²SCAN+rVV10": 2.51, "HSE06-D3(BJ)": 2.06, "rev-vdW-DF2": 1.81, "RPBE": 0.74, "ωB97M-V": 2.32}, {"member": "GaF₃(01-12) with one added GaF₃ unit", "note": "[Ga's share of the crystal] + HCl → GaF₂Cl + HF. It doesn't depend on the face.", "r²SCAN+rVV10": 2.51, "HSE06-D3(BJ)": 2.06, "rev-vdW-DF2": 1.81, "RPBE": 0.74, "ωB97M-V": 2.32}, {"member": "HfF₄(-111)", "note": "[Hf's share of the crystal] + HCl → HfF₃Cl + HF. It doesn't depend on the face.", "r²SCAN+rVV10": 2.91, "HSE06-D3(BJ)": 2.5, "rev-vdW-DF2": 2.18, "RPBE": 0.69, "ωB97M-V": 2.95}, {"member": "HfF₄(100)", "note": "[Hf's share of the crystal] + HCl → HfF₃Cl + HF. It doesn't depend on the face.", "r²SCAN+rVV10": 2.91, "HSE06-D3(BJ)": 2.5, "rev-vdW-DF2": 2.18, "RPBE": 0.69, "ωB97M-V": 2.95}, {"member": "HfF₄(100) with one added HfF₄ unit", "note": "[Hf's share of the crystal] + HCl → HfF₃Cl + HF. It doesn't depend on the face.", "r²SCAN+rVV10": 2.91, "HSE06-D3(BJ)": 2.5, "rev-vdW-DF2": 2.18, "RPBE": 0.69, "ωB97M-V": 2.95}, {"member": "InF₃(01-12)", "note": "[In's share of the crystal] + HCl → InF₂Cl + HF. It doesn't depend on the face.", "r²SCAN+rVV10": 3.02, "HSE06-D3(BJ)": 2.6, "rev-vdW-DF2": 2.31, "RPBE": 1.35, "ωB97M-V": 2.84}, {"member": "LaF₃(0001)", "note": "[La's share of the crystal] + HCl → LaF₂Cl + HF. It doesn't depend on the face.", "r²SCAN+rVV10": 4.57, "HSE06-D3(BJ)": 4.34, "rev-vdW-DF2": 4.0, "RPBE": 2.44, "ωB97M-V": 4.72}, {"member": "LiF(100)", "note": "[Li's share of the crystal] + HCl → LiCl + HF. It doesn't depend on the face.", "r²SCAN+rVV10": 2.63, "HSE06-D3(BJ)": 2.7, "rev-vdW-DF2": 2.45, "RPBE": 2.03, "ωB97M-V": 2.55}, {"member": "MgF₂(110)", "note": "[Mg's share of the crystal] + HCl → MgFCl + HF. It doesn't depend on the face.", "r²SCAN+rVV10": 4.16, "HSE06-D3(BJ)": 3.97, "rev-vdW-DF2": 3.68, "RPBE": 2.86, "ωB97M-V": 3.96}, {"member": "NiF₂(110)", "note": "[Ni's share of the crystal] + HCl → NiFCl + HF. It doesn't depend on the face.", "r²SCAN+rVV10": 2.97, "HSE06-D3(BJ)": 2.65, "rev-vdW-DF2": 1.9, "RPBE": 1.0, "ωB97M-V": 2.95}, {"member": "ScF₃(100) at its fivefold site", "note": "[Sc's share of the crystal] + HCl → ScF₂Cl + HF. It doesn't depend on the face. Its own record lists a doubt.", "r²SCAN+rVV10": 3.86, "HSE06-D3(BJ)": 3.75, "rev-vdW-DF2": 3.43, "RPBE": 2.62, "ωB97M-V": 3.89}, {"member": "ScF₃(100) at its sixfold site", "note": "[Sc's share of the crystal] + HCl → ScF₂Cl + HF. It doesn't depend on the face. Its own record lists a doubt.", "r²SCAN+rVV10": 3.86, "HSE06-D3(BJ)": 3.75, "rev-vdW-DF2": 3.43, "RPBE": 2.62, "ωB97M-V": 3.89}, {"member": "SnF₄(001)", "note": "[Sn's share of the crystal] + HCl → SnF₃Cl + HF. It doesn't depend on the face.", "r²SCAN+rVV10": 1.72, "HSE06-D3(BJ)": 1.25, "rev-vdW-DF2": 1.05, "RPBE": -0.1, "ωB97M-V": 1.52}, {"member": "YF₃(010)", "note": "[Y's share of the crystal] + HCl → YF₂Cl + HF. It doesn't depend on the face.", "r²SCAN+rVV10": 4.81, "HSE06-D3(BJ)": 4.44, "rev-vdW-DF2": 4.19, "RPBE": 2.67, "ωB97M-V": 4.81}, {"member": "YF₃(010) with one added YF₃ unit", "note": "[Y's share of the crystal] + HCl → YF₂Cl + HF. It doesn't depend on the face.", "r²SCAN+rVV10": 4.81, "HSE06-D3(BJ)": 4.44, "rev-vdW-DF2": 4.19, "RPBE": 2.67, "ωB97M-V": 4.81}, {"member": "ZnF₂(101)", "note": "[Zn's share of the crystal] + HCl → ZnFCl + HF. It doesn't depend on the face.", "r²SCAN+rVV10": 2.18, "HSE06-D3(BJ)": 1.85, "rev-vdW-DF2": 1.55, "RPBE": 0.65, "ωB97M-V": 2.04}, {"member": "ZnF₂(110)", "note": "[Zn's share of the crystal] + HCl → ZnFCl + HF. It doesn't depend on the face.", "r²SCAN+rVV10": 2.18, "HSE06-D3(BJ)": 1.85, "rev-vdW-DF2": 1.55, "RPBE": 0.65, "ωB97M-V": 2.04}, {"member": "ZnF₂(110) with one added ZnF₂ unit", "note": "[Zn's share of the crystal] + HCl → ZnFCl + HF. It doesn't depend on the face.", "r²SCAN+rVV10": 2.18, "HSE06-D3(BJ)": 1.85, "rev-vdW-DF2": 1.55, "RPBE": 0.65, "ωB97M-V": 2.04}, {"member": "α-AlF₃(01-12) at its fivefold site", "note": "[Al's share of the crystal] + HCl → AlF₂Cl + HF. It doesn't depend on the face.", "r²SCAN+rVV10": 3.64, "HSE06-D3(BJ)": 3.29, "rev-vdW-DF2": 3.07, "RPBE": 2.01, "ωB97M-V": 3.46}, {"member": "α-AlF₃(01-12) at its sixfold site", "note": "[Al's share of the crystal] + HCl → AlF₂Cl + HF. It doesn't depend on the face.", "r²SCAN+rVV10": 3.64, "HSE06-D3(BJ)": 3.29, "rev-vdW-DF2": 3.07, "RPBE": 2.01, "ωB97M-V": 3.46}, {"member": "α-AlF₃(01-12) with one added AlF₃ unit", "note": "[Al's share of the crystal] + HCl → AlF₂Cl + HF. It doesn't depend on the face.", "r²SCAN+rVV10": 3.64, "HSE06-D3(BJ)": 3.29, "rev-vdW-DF2": 3.07, "RPBE": 2.01, "ωB97M-V": 3.46}, {"member": "α-AlF₃(11-20)", "note": "[Al's share of the crystal] + HCl → AlF₂Cl + HF. It doesn't depend on the face.", "r²SCAN+rVV10": 3.64, "HSE06-D3(BJ)": 3.29, "rev-vdW-DF2": 3.07, "RPBE": 2.01, "ωB97M-V": 3.46}, {"member": "β-PbF₂(111)", "note": "[Pb's share of the crystal] + HCl → PbFCl + HF. It doesn't depend on the face. Its own record lists a doubt.", "r²SCAN+rVV10": 2.19, "HSE06-D3(BJ)": 1.99, "rev-vdW-DF2": 1.92, "ωB97M-V": 2.12}, {"member": "β-ZrF₄(-111)", "note": "[Zr's share of the crystal] + HCl → ZrF₃Cl + HF. It doesn't depend on the face.", "r²SCAN+rVV10": 2.79, "HSE06-D3(BJ)": 2.43, "rev-vdW-DF2": 2.12, "RPBE": 0.61, "ωB97M-V": 2.84}, {"member": "β-ZrF₄(100)", "note": "[Zr's share of the crystal] + HCl → ZrF₃Cl + HF. It doesn't depend on the face.", "r²SCAN+rVV10": 2.79, "HSE06-D3(BJ)": 2.43, "rev-vdW-DF2": 2.12, "RPBE": 0.61, "ωB97M-V": 2.84}, {"member": "β-ZrF₄(100) with one added ZrF₄ unit", "note": "[Zr's share of the crystal] + HCl → ZrF₃Cl + HF. It doesn't depend on the face.", "r²SCAN+rVV10": 2.79, "HSE06-D3(BJ)": 2.43, "rev-vdW-DF2": 2.12, "RPBE": 0.61, "ωB97M-V": 2.84}]}, {"quantity": "the energy of the whole removal from this site by that reagent, in eV", "methods_and_checks": ["A model of a step in thermal atomic layer etching. Materials and reagents are varied systematically, so this pair needn't be a known or workable etch. Each value is the energy of its equation's right side less the left, so a large positive one is a very unfavourable step. What isn't in square brackets is a gas. Each gas is the one written molecule, though some would condense or form dimers, as those of Al and Ga do strongly. Plane-wave PAW DFT, with no zero-point terms. Learned potentials proposed the structures, r²SCAN+rVV10 converged them, and any other method is a single point on those. RPBE has no dispersion term, so can put a state that dispersion binds, as it does a large adsorbed molecule, far too high. This sort missed our check against the temperatures at which chlorosilanes and TiCl₄ begin to etch fluoride powders, which tests only an order. Over 17 cases, the energy of an atom's whole removal from one flat face in r²SCAN+rVV10 put 28 of 38 like pairs (74%) in the measured order, where the mark was 75% and chance gives 50%. Those cases rest on seven slabs, and no other ligand or sort of surface was tested. With two or more ligands on the atom, one search alone can miss a far lower form. "], "members": [{"member": "BaF₂(111)", "note": "[surface] + SiCl₄ → [vacancy] + BaFCl + SiFCl₃.", "r²SCAN+rVV10": 5.16, "HSE06-D3(BJ)": 5.09, "rev-vdW-DF2": 4.82, "RPBE": 3.62, "ωB97M-V": 5.35}, {"member": "CaF₂(111)", "note": "[surface] + SiCl₄ → [vacancy] + CaFCl + SiFCl₃.", "r²SCAN+rVV10": 5.75, "HSE06-D3(BJ)": 5.69, "rev-vdW-DF2": 5.27, "RPBE": 4.09, "ωB97M-V": 5.84}, {"member": "CdF₂(111)", "note": "[surface] + SiCl₄ → [vacancy] + CdFCl + SiFCl₃.", "r²SCAN+rVV10": 3.4, "HSE06-D3(BJ)": 2.85, "rev-vdW-DF2": 2.51, "RPBE": 1.18, "ωB97M-V": 3.32}, {"member": "CoF₂(110)", "note": "[surface] + SiCl₄ → [vacancy] + CoFCl + SiFCl₃. In r²SCAN+rVV10 the vacancy can heal by 0.5 eV. HSE06-D3(BJ), RPBE and rev-vdW-DF2 are less sure here.", "r²SCAN+rVV10": 3.42, "HSE06-D3(BJ)": 3.24, "rev-vdW-DF2": 2.33, "RPBE": 1.02}, {"member": "CrF₃(01-12) at its fivefold site", "note": "[surface] + SiCl₄ → [vacancy] + CrF₂Cl + SiFCl₃. In r²SCAN+rVV10 the vacancy can heal by 1.5 eV. HSE06-D3(BJ) and rev-vdW-DF2 are less sure here. Its own record lists a doubt. ", "r²SCAN+rVV10": 5.55, "HSE06-D3(BJ)": 5.21, "rev-vdW-DF2": 4.16, "RPBE": 2.51}, {"member": "FeF₃(01-12) at its fivefold site", "note": "[surface] + SiCl₄ → [vacancy] + FeF₂Cl + SiFCl₃. In r²SCAN+rVV10 the vacancy can heal by 0.5 eV. HSE06-D3(BJ) is less sure here.", "r²SCAN+rVV10": 4.05, "HSE06-D3(BJ)": 3.62, "rev-vdW-DF2": 3.1, "RPBE": 1.78, "ωB97M-V": 4.12}, {"member": "GaF₃(01-12) at its fivefold site", "note": "[surface] + SiCl₄ → [vacancy] + GaF₂Cl + SiFCl₃. In r²SCAN+rVV10 the vacancy can heal by 1.1 eV.", "r²SCAN+rVV10": 3.8, "HSE06-D3(BJ)": 3.32, "rev-vdW-DF2": 2.85, "RPBE": 1.42, "ωB97M-V": 3.6}, {"member": "GaF₃(01-12) at its sixfold site", "note": "[surface] + SiCl₄ → [vacancy] + GaF₂Cl + SiFCl₃. In r²SCAN+rVV10 the vacancy can heal by 1.0 eV.", "r²SCAN+rVV10": 3.71, "HSE06-D3(BJ)": 3.2, "rev-vdW-DF2": 2.74, "RPBE": 1.2, "ωB97M-V": 3.44}, {"member": "GaF₃(01-12) with one added GaF₃ unit", "note": "[surface] + SiCl₄ → [vacancy] + GaF₂Cl + SiFCl₃.", "r²SCAN+rVV10": 2.04, "HSE06-D3(BJ)": 1.58, "rev-vdW-DF2": 1.28, "RPBE": 0.09, "ωB97M-V": 1.85}, {"member": "HfF₄(-111)", "note": "[surface] + SiCl₄ → [vacancy] + HfF₃Cl + SiFCl₃. This slab ends otherwise than ZrF₄'s of the same face, with two terminal F on the site for one, so their difference isn't the element's.", "r²SCAN+rVV10": 2.6, "HSE06-D3(BJ)": 2.48, "rev-vdW-DF2": 2.08, "RPBE": 0.91, "ωB97M-V": 2.61}, {"member": "HfF₄(100)", "note": "[surface] + SiCl₄ → [vacancy] + HfF₃Cl + SiFCl₃.", "r²SCAN+rVV10": 3.28, "HSE06-D3(BJ)": 2.91, "rev-vdW-DF2": 2.42, "RPBE": 0.55, "ωB97M-V": 3.34}, {"member": "HfF₄(100) with one added HfF₄ unit", "note": "[surface] + SiCl₄ → [vacancy] + HfF₃Cl + SiFCl₃. It starts from a rebuilt surface, 0.09 eV below the prepared one in r²SCAN+rVV10, in which the Hf atom has 6 F as neighbours. HSE06-D3(BJ), rev-vdW-DF2 and above all RPBE put the prepared surface below the rebuilt one, which shifts their values wherever only one side is rebuilt.", "r²SCAN+rVV10": 1.85, "HSE06-D3(BJ)": 1.29, "ωB97M-V": 1.92}, {"member": "InF₃(01-12)", "note": "[surface] + SiCl₄ → [vacancy] + InF₂Cl + SiFCl₃.", "r²SCAN+rVV10": 3.67, "HSE06-D3(BJ)": 3.25, "rev-vdW-DF2": 2.75, "RPBE": 1.43, "ωB97M-V": 3.48}, {"member": "LaF₃(0001)", "note": "[surface] + SiCl₄ → [vacancy] + LaF₂Cl + SiFCl₃.", "r²SCAN+rVV10": 5.76, "HSE06-D3(BJ)": 5.38, "rev-vdW-DF2": 4.91, "RPBE": 2.64, "ωB97M-V": 5.97}, {"member": "LiF(100)", "note": "[surface] + SiCl₄ → [vacancy] + LiCl + SiFCl₃.", "r²SCAN+rVV10": 3.25, "HSE06-D3(BJ)": 3.37, "rev-vdW-DF2": 3.03, "RPBE": 2.48, "ωB97M-V": 3.17}, {"member": "MgF₂(110)", "note": "[surface] + SiCl₄ → [vacancy] + MgFCl + SiFCl₃. In r²SCAN+rVV10 the vacancy can heal by 1.0 eV.", "r²SCAN+rVV10": 5.45, "HSE06-D3(BJ)": 5.25, "rev-vdW-DF2": 4.8, "RPBE": 3.73, "ωB97M-V": 5.22}, {"member": "NiF₂(110)", "note": "[surface] + SiCl₄ → [vacancy] + NiFCl + SiFCl₃. In r²SCAN+rVV10 the vacancy can heal by 0.9 eV. HSE06-D3(BJ) and rev-vdW-DF2 are less sure here.", "r²SCAN+rVV10": 4.39, "HSE06-D3(BJ)": 4.03, "rev-vdW-DF2": 2.94, "RPBE": 1.63, "ωB97M-V": 4.42}, {"member": "ScF₃(100) at its fivefold site", "note": "[surface] + SiCl₄ → [vacancy] + ScF₂Cl + SiFCl₃. In r²SCAN+rVV10 the vacancy can heal by 0.5 eV. Its own record lists a doubt.", "r²SCAN+rVV10": 4.6, "HSE06-D3(BJ)": 5.15, "rev-vdW-DF2": 4.46, "RPBE": 4.25, "ωB97M-V": 4.67}, {"member": "ScF₃(100) at its sixfold site", "note": "[surface] + SiCl₄ → [vacancy] + ScF₂Cl + SiFCl₃. Its own record lists a doubt.", "r²SCAN+rVV10": 4.13, "HSE06-D3(BJ)": 4.69, "rev-vdW-DF2": 4.02, "RPBE": 3.87, "ωB97M-V": 4.17}, {"member": "SnF₄(001)", "note": "[surface] + SiCl₄ → [vacancy] + SnF₃Cl + SiFCl₃.", "r²SCAN+rVV10": 3.6, "HSE06-D3(BJ)": 3.11, "rev-vdW-DF2": 2.38, "RPBE": 0.62, "ωB97M-V": 3.33}, {"member": "YF₃(010)", "note": "[surface] + SiCl₄ → [vacancy] + YF₂Cl + SiFCl₃.", "r²SCAN+rVV10": 6.02, "HSE06-D3(BJ)": 5.48, "rev-vdW-DF2": 5.19, "RPBE": 3.1, "ωB97M-V": 6.13}, {"member": "YF₃(010) with one added YF₃ unit", "note": "[surface] + SiCl₄ → [vacancy] + YF₂Cl + SiFCl₃.", "r²SCAN+rVV10": 2.95, "HSE06-D3(BJ)": 2.84, "rev-vdW-DF2": 2.59, "RPBE": 1.5, "ωB97M-V": 2.89}, {"member": "ZnF₂(101)", "note": "[surface] + SiCl₄ → [vacancy] + ZnFCl + SiFCl₃.", "r²SCAN+rVV10": 2.51, "HSE06-D3(BJ)": 2.32, "rev-vdW-DF2": 1.9, "RPBE": 0.97, "ωB97M-V": 2.4}, {"member": "ZnF₂(110)", "note": "[surface] + SiCl₄ → [vacancy] + ZnFCl + SiFCl₃. In r²SCAN+rVV10 the vacancy can heal by 0.7 eV.", "r²SCAN+rVV10": 2.82, "HSE06-D3(BJ)": 2.42, "rev-vdW-DF2": 2.0, "RPBE": 0.74, "ωB97M-V": 2.64}, {"member": "ZnF₂(110) with one added ZnF₂ unit", "note": "[surface] + SiCl₄ → [vacancy] + ZnFCl + SiFCl₃.", "r²SCAN+rVV10": 1.35, "rev-vdW-DF2": 0.69, "RPBE": -0.36, "ωB97M-V": 1.19}, {"member": "amorphous AlF₃", "note": "[surface] + SiCl₄ → [vacancy] + AlF₂Cl + SiFCl₃. Its own record lists a doubt.", "r²SCAN+rVV10": 4.06, "HSE06-D3(BJ)": 3.65, "rev-vdW-DF2": 3.44, "RPBE": 2.16, "ωB97M-V": 3.89}, {"member": "amorphous AlOF", "note": "[surface] + SiCl₄ → [vacancy] + AlF₂Cl + SiFCl₃. It starts from a rebuilt surface, 0.21 eV below the prepared one in r²SCAN+rVV10, in which the Al atom has 4 F and 2 O as neighbours. An O and an F have also traded sites about 5 Å from that atom, which gives 0.05 eV of that gain. Around the vacancy, 1 of the surface's own O has changed site. That state's energy includes this, on which the methods can differ much. In r²SCAN+rVV10 the vacancy can heal by 0.8 eV. Its own record lists a doubt.", "r²SCAN+rVV10": 5.24, "HSE06-D3(BJ)": 4.96, "rev-vdW-DF2": 4.34, "RPBE": 2.53, "ωB97M-V": 5.1}, {"member": "amorphous Al₂O₃ with 7.2 F per nm²", "note": "[surface] + SiCl₄ → [vacancy] + AlF₂Cl + SiFCl₃. The whole face can rebuild to a lower form. Its own record lists a doubt.", "r²SCAN+rVV10": 2.99, "HSE06-D3(BJ)": 2.93, "rev-vdW-DF2": 2.52, "RPBE": 1.49, "ωB97M-V": 2.85}, {"member": "amorphous GaF₃", "note": "[surface] + SiCl₄ → [vacancy] + GaF₂Cl + SiFCl₃. In r²SCAN+rVV10 the vacancy can heal by 0.1 eV. Its own record lists a doubt.", "r²SCAN+rVV10": 2.14, "HSE06-D3(BJ)": 1.87, "RPBE": 0.83, "ωB97M-V": 2.03}, {"member": "amorphous HfF₄", "note": "[surface] + SiCl₄ → [vacancy] + HfF₃Cl + SiFCl₃. Its own record lists a doubt.", "r²SCAN+rVV10": 2.63, "HSE06-D3(BJ)": 2.41, "rev-vdW-DF2": 1.95, "ωB97M-V": 2.71}, {"member": "amorphous HfOF₂", "note": "[surface] + SiCl₄ → [vacancy] + HfF₃Cl + SiFCl₃. It starts from a rebuilt surface, 0.24 eV below the prepared one in r²SCAN+rVV10, in which the Hf atom has moved 2.1 Å and has 6 F and 1 O as neighbours. Its own record lists a doubt.", "r²SCAN+rVV10": 2.83, "HSE06-D3(BJ)": 2.33, "rev-vdW-DF2": 1.98, "RPBE": -0.03, "ωB97M-V": 2.94}, {"member": "amorphous HfO₂ with 6.7 F per nm²", "note": "[surface] + SiCl₄ → [vacancy] + HfF₃Cl + SiFCl₃. It starts from a rebuilt surface, 0.21 eV below the prepared one in r²SCAN+rVV10, in which the Hf atom has 5 F and 1 O as neighbours. An O and an F beside that atom have traded sites. Around the vacancy, 1 of the surface's own O has changed site. That state's energy includes this, on which the methods can differ much. The whole face can rebuild to a lower form. Its own record lists a doubt.", "r²SCAN+rVV10": 4.16, "HSE06-D3(BJ)": 3.95, "rev-vdW-DF2": 3.36, "RPBE": 1.72, "ωB97M-V": 4.32}, {"member": "amorphous ZrF₄", "note": "[surface] + SiCl₄ → [vacancy] + ZrF₃Cl + SiFCl₃. Its own record lists a doubt.", "r²SCAN+rVV10": 2.63, "HSE06-D3(BJ)": 2.44, "rev-vdW-DF2": 2.14, "ωB97M-V": 2.67}, {"member": "fluorinated MgO(111), with 13.1 F per nm²", "note": "[surface] + SiCl₄ → [vacancy] + MgFCl + SiFCl₃. Its own record lists a doubt.", "r²SCAN+rVV10": 6.4, "HSE06-D3(BJ)": 6.43, "rev-vdW-DF2": 5.67, "RPBE": 4.46, "ωB97M-V": 6.23}, {"member": "fluorinated anatase TiO₂(101), with 10.3 F per nm²", "note": "[surface] + SiCl₄ → [vacancy] + TiF₃Cl + SiFCl₃. Around the vacancy, 1 of the surface's own O has changed site. That state's energy includes this, on which the methods can differ much.", "r²SCAN+rVV10": 3.19, "HSE06-D3(BJ)": 3.28, "rev-vdW-DF2": 2.54, "RPBE": 0.91, "ωB97M-V": 3.22}, {"member": "fluorinated bixbyite In₂O₃(111), with 3.4 F per nm²", "note": "[surface] + SiCl₄ → [vacancy] + InF₂Cl + SiFCl₃.", "r²SCAN+rVV10": 5.46, "HSE06-D3(BJ)": 5.01, "rev-vdW-DF2": 4.44, "RPBE": 2.82, "ωB97M-V": 5.48}, {"member": "fluorinated bixbyite Y₂O₃(111), with 3.1 F per nm²", "note": "[surface] + SiCl₄ → [vacancy] + YF₂Cl + SiFCl₃.", "r²SCAN+rVV10": 8.02, "HSE06-D3(BJ)": 7.82, "rev-vdW-DF2": 7.26, "RPBE": 5.43, "ωB97M-V": 8.31}, {"member": "fluorinated monoclinic HfO₂(-111), with 18.3 F per nm²", "note": "[surface] + SiCl₄ → [vacancy] + HfF₃Cl + SiFCl₃. It starts from a rebuilt surface, 1.19 eV below the prepared one in r²SCAN+rVV10, in which the Hf atom has already come out onto the surface, 6.3 Å from its site, and has 6 F as neighbours. An O and an F have also traded sites 8 Å from that atom, which gives 0.2 eV of that gain. The whole face can rebuild to a lower form. Its own record lists a doubt.", "r²SCAN+rVV10": 2.41, "HSE06-D3(BJ)": 2.27, "rev-vdW-DF2": 1.92, "RPBE": 0.77, "ωB97M-V": 2.52}, {"member": "fluorinated monoclinic ZrO₂(-111), with 18.0 F per nm²", "note": "[surface] + SiCl₄ → [vacancy] + ZrF₃Cl + SiFCl₃. It starts from a rebuilt surface, 0.85 eV below the prepared one in r²SCAN+rVV10, in which the Zr atom has already come out onto the surface, 6.4 Å from its site, and has 6 F as neighbours. An O and an F have also traded sites 8 Å from that atom, which gives 0.2 eV of that gain. The whole face can rebuild to a lower form. Its own record lists a doubt.", "r²SCAN+rVV10": 2.31, "HSE06-D3(BJ)": 2.18, "rev-vdW-DF2": 1.85, "RPBE": 0.66, "ωB97M-V": 2.4}, {"member": "fluorinated rutile SnO₂(110), with 9.3 F per nm²", "note": "[surface] + SiCl₄ → [vacancy] + SnF₃Cl + SiFCl₃. Its own record lists a doubt.", "r²SCAN+rVV10": 5.0, "HSE06-D3(BJ)": 4.8, "rev-vdW-DF2": 3.8, "RPBE": 1.82, "ωB97M-V": 5.02}, {"member": "fluorinated wurtzite ZnO(10-10), with 11.9 F per nm²", "note": "[surface] + SiCl₄ → [vacancy] + ZnFCl + SiFCl₃. Around the vacancy, 1 of the surface's own O has changed site. That state's energy includes this, on which the methods can differ much. The whole face can rebuild to a lower form.", "r²SCAN+rVV10": 1.55, "HSE06-D3(BJ)": 1.43, "rev-vdW-DF2": 1.12, "RPBE": 0.32, "ωB97M-V": 1.47}, {"member": "fluorinated α-Al₂O₃(0001), with 10.2 F per nm²", "note": "[surface] + SiCl₄ → [vacancy] + AlF₂Cl + SiFCl₃. It starts from a rebuilt surface, 0.97 eV below the prepared one in r²SCAN+rVV10, in which the Al atom has moved 5.5 Å and has 3 F and 3 O as neighbours. Its own record lists a doubt.", "r²SCAN+rVV10": 4.12, "HSE06-D3(BJ)": 4.01, "rev-vdW-DF2": 3.64, "RPBE": 2.6, "ωB97M-V": 3.99}, {"member": "fluorinated α-Al₂O₃(0001), with 15.3 F per nm²", "note": "[surface] + SiCl₄ → [vacancy] + AlF₂Cl + SiFCl₃. Its own record lists a doubt.", "r²SCAN+rVV10": 4.53, "HSE06-D3(BJ)": 4.32, "rev-vdW-DF2": 3.76, "RPBE": 2.18, "ωB97M-V": 4.36}, {"member": "fluorinated β-Ga₂O₃(010), with 11.6 F per nm²", "note": "[surface] + SiCl₄ → [vacancy] + GaF₂Cl + SiFCl₃. In r²SCAN+rVV10 the vacancy can heal by 1.2 eV. The whole face can rebuild to a lower form.", "r²SCAN+rVV10": 4.01, "HSE06-D3(BJ)": 3.44, "rev-vdW-DF2": 3.1, "RPBE": 1.35, "ωB97M-V": 3.95}, {"member": "α-AlF₃(01-12) at its fivefold site", "note": "[surface] + SiCl₄ → [vacancy] + AlF₂Cl + SiFCl₃. In r²SCAN+rVV10 the vacancy can heal by 0.7 eV.", "r²SCAN+rVV10": 5.36, "HSE06-D3(BJ)": 4.95, "rev-vdW-DF2": 4.51, "RPBE": 2.97, "ωB97M-V": 5.15}, {"member": "α-AlF₃(01-12) at its sixfold site", "note": "[surface] + SiCl₄ → [vacancy] + AlF₂Cl + SiFCl₃. In r²SCAN+rVV10 the vacancy can heal by 0.8 eV.", "r²SCAN+rVV10": 5.43, "HSE06-D3(BJ)": 5.02, "rev-vdW-DF2": 4.57, "RPBE": 3.05, "ωB97M-V": 5.21}, {"member": "α-AlF₃(01-12) with one added AlF₃ unit", "note": "[surface] + SiCl₄ → [vacancy] + AlF₂Cl + SiFCl₃.", "r²SCAN+rVV10": 3.18, "HSE06-D3(BJ)": 2.91, "rev-vdW-DF2": 2.61, "RPBE": 1.55, "ωB97M-V": 3.01}, {"member": "α-AlF₃(11-20)", "note": "[surface] + SiCl₄ → [vacancy] + AlF₂Cl + SiFCl₃. In r²SCAN+rVV10 the vacancy can heal by 0.9 eV.", "r²SCAN+rVV10": 3.95, "HSE06-D3(BJ)": 3.63, "rev-vdW-DF2": 3.28, "RPBE": 1.97, "ωB97M-V": 3.74}, {"member": "β-PbF₂(111)", "note": "[surface] + SiCl₄ → [vacancy] + PbFCl + SiFCl₃. With a first anionic ligand this site rebuilds locally, which in three cases gained only 0.1 to 0.2 eV in r²SCAN+rVV10. The other methods probably differ mostly over that, and not over the exchange. The vacancy rebuilds likewise. The whole face can rebuild to a lower form. Its own record lists a doubt.", "r²SCAN+rVV10": 1.91, "HSE06-D3(BJ)": 2.29, "rev-vdW-DF2": 2.47, "RPBE": 2.11, "ωB97M-V": 1.97}, {"member": "β-ZrF₄(-111)", "note": "[surface] + SiCl₄ → [vacancy] + ZrF₃Cl + SiFCl₃.", "r²SCAN+rVV10": 2.4, "HSE06-D3(BJ)": 2.13, "rev-vdW-DF2": 1.77, "RPBE": 0.3, "ωB97M-V": 2.44}, {"member": "β-ZrF₄(100)", "note": "[surface] + SiCl₄ → [vacancy] + ZrF₃Cl + SiFCl₃.", "r²SCAN+rVV10": 3.1, "HSE06-D3(BJ)": 2.81, "rev-vdW-DF2": 2.31, "RPBE": 0.42, "ωB97M-V": 3.18}, {"member": "β-ZrF₄(100) with one added ZrF₄ unit", "note": "[surface] + SiCl₄ → [vacancy] + ZrF₃Cl + SiFCl₃. It starts from a rebuilt surface, 0.06 eV below the prepared one in r²SCAN+rVV10, in which the Zr atom has 6 F as neighbours. HSE06-D3(BJ), rev-vdW-DF2 and above all RPBE put the prepared surface below the rebuilt one, which shifts their values wherever only one side is rebuilt.", "r²SCAN+rVV10": 1.75, "HSE06-D3(BJ)": 1.25, "ωB97M-V": 1.81}]}]}